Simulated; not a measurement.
{"material": "Cr in Ni at 650 K", "family": "solutes at the grain boundaries of a chip's metals", "design": {"metal": "Ni", "solute": "Cr", "kelvin": 650}, "subject": "A solute's segregation to high-angle grain boundaries of a metal", "method": "The DFT code: r²SCAN with PAW at 420 eV and Gaussian smearing of 0.2 eV, extrapolated to none, with spin where the host is Ni, and a starting spin on solutes that may keep one. One solute lies in a cube of 108 atoms, or at one of three high-angle boundaries in a periodic bicrystal of 88 to 100. The learned potential PET-OMat (or PET-MAD, for O and F in Ni) picks up to four sites at each, and DFT relaxes them. The boundaries' widths, the harmonic vibrations and the thermal expansion come from such a potential. White and Coghlan's isotherm combines the sites. Each energy is corrected, from DFT's stress, for the strain that the cell would release if the grain could swell or the boundary widen. The boundary's stiffness is the potential's.", "check_against_measurements": {"summary": "Fourteen pairs, eleven in Cu or Ni and one each in Al, Pt and Nb, were compared with tracer diffusion, Auger spectra, microanalysis and boundary energies (among them Divinski and co-workers' on Ag, Bi, Ge and Ni in Cu), whose methods can differ by 0.3 eV, and by 0.9 for Fe in Cu. The change between two solutes, which was tested only in Cu and Ni, was 0.28 eV off, against 0.46 for predicting no change (in Cu alone, 0.27 against 0.34), with 17 of 18 large changes in the right direction, and our values were on average 0.2 eV too strong, and up to 0.5, or 0.7 for Co in Nb, a metal that isn't offered because one of our boundaries in it is unsound. The measured values were about 0.6 of ours, so the error grows with the strength, and none stronger than −1.1 eV was checked outside Fe. In Fe, which isn't offered, ten pairs did worse than predicting no change (0.55 against 0.35). Six more pairs, whose measurements are probably only bounds, came out 0.2 to 0.7 eV stronger than those, and nothing checks a solute in Ag, the deepest site or the added volume. The clean boundaries' energies, which the reports print, failed a check against hot metals (0.92 J/m² in Cu, against 0.63).", "properties": {"free energy of segregation to the boundaries": {"bar": "missed, with an error in a change of 0.28 eV on the fourteen pairs that we picked after seeing the measurements and before calculating, which is just at the bar and beats the 0.46 of predicting no change, and of 0.47 eV, with 12 of 18 large changes in the right direction, under the rules as first written, where predicting no change gives 0.39", "least_change_taken_as_resolved": "0.55 eV"}}, "failed": {"a clean boundary's energy": "an error in a change of 0.60 in the logarithm, against a bar of 0.30 and 0.50 for predicting no change"}}, "limits": "Three ordered boundaries stand for a polycrystal's. The sites fill independently, so solutes neither attract nor repel one another, beyond their own images 7 to 10 Å away. Whether the solute would dissolve or precipitate isn't tested. A site is set aside if the boundary rebuilds around it and stays so without the solute. In the small cell one grain can slide about 1 Å towards a solute. Such sites are kept, and their number is rough. A solute with no preference comes out near −0.05 eV, since the sites that are counted can make several monolayers. A solute with spin starts from one state in each cell, and no lower one is sought. In test cells of non-magnetic metals, of which only Cu's had a grain boundary, other starts lowered none by more than 0.13 eV, except Co in Au (0.7 eV).", "values": [{"property": "volume that one dissolved atom adds", "value": 2.393, "unit": "Å³"}, {"property": "free energy of segregation to the boundaries", "value": -0.173, "unit": "eV"}, {"property": "segregation energy at the deepest site that was calculated", "value": -0.209, "unit": "eV"}], "free_energy_of_segregation_eV_by_kelvin": {"400": -0.161, "500": -0.165, "600": -0.17, "700": -0.177, "800": -0.184, "900": -0.191}, "report": "Ni is fcc here, with a = 3.478 Å and a bulk modulus of 220 GPa, and is ferromagnetic, with 0.80 µB an atom.\nIn the grain, Cr (in place of one Ni, 12 neighbours at 2.48 Å and the next at 3.47, +2.5 µB) changes the volume by +2.39 Å³, or +23% of one Ni atom's. The learned potential PET-OMat relaxed that cell, and r²SCAN relaxed it further.\nThe energy to move one Cr from the grain to each site, without vibrations, so that a negative one attracts it. The learned potential PET-OMat picked and first relaxed these sites, and r²SCAN in the DFT code relaxed them further wherever its forces asked for that. A site's number names a place in that clean boundary, and is the same for every solute in this metal. Its count can take in other sites that are nearly alike.\n  Σ5(210) tilt, clean 1.42 J/m² at 0 K:\n    -0.18 eV, counted as 14.8 sites/nm² (in place of one Ni, 0.2 Å from site 2, 11 neighbours at 2.43–2.72 Å and the next at 3.05, +2.8 µB)\n    +0.00 eV, counted as 14.8 sites/nm² (in place of one Ni, 0.0 Å from site 4, with like sites only 2.48 Å apart, 12 neighbours at 2.40–2.59 Å and the next at 3.32, +2.5 µB)\n    +0.20 eV, counted as 14.8 sites/nm² (in place of one Ni, 0.1 Å from site 1, with like sites only 2.18 Å apart, 10 neighbours at 2.17–2.62 Å and the next at 3.36, -2.4 µB)\n    +0.93 eV, counted as 7.4 sites/nm² (interstitial, 11 neighbours at 2.16–2.89 Å and the next at 3.44, -1.8 µB)\n  Σ9(221) tilt, clean 1.30 J/m² at 0 K:\n    -0.13 eV, counted as 11.0 sites/nm² (in place of one Ni, 0.3 Å from site 2, with like sites only 2.46 Å apart, 11 neighbours at 2.30–2.74 Å and the next at 3.17, +2.6 µB)\n    -0.09 eV, counted as 11.0 sites/nm² (in place of one Ni, 0.1 Å from site 6, with like sites only 2.45 Å apart, 12 neighbours at 2.46–2.54 Å and the next at 3.40, +2.6 µB)\n    +0.09 eV, counted as 11.0 sites/nm² (in place of one Ni, 0.0 Å from site 5, with like sites only 2.46 Å apart, 12 neighbours at 2.41–2.51 Å and the next at 3.41, +2.5 µB)\n  Σ5(100) twist, clean 1.24 J/m² at 0 K:\n    -0.21 eV, counted as 6.6 sites/nm² (in place of one Ni, 0.0 Å from site 2, 12 neighbours at 2.57–2.58 Å and the next at 3.40, +3.0 µB)\n    -0.08 eV, counted as 26.4 sites/nm² (in place of one Ni, 0.2 Å from site 1, with like sites only 2.27 Å apart, 11 neighbours at 2.32–2.85 Å and the next at 3.17, +2.7 µB)\n    -0.03 eV, counted as 26.4 sites/nm² (in place of one Ni, 0.0 Å from site 3, with like sites only 2.43 Å apart, 12 neighbours at 2.43–2.56 Å and the next at 3.41, +2.5 µB)\nTo the three boundaries together, at 650 K and a quarter of a monolayer, the free energy of segregation is -0.17 eV. It would be -0.16 without the vibrations and thermal expansion, which are the learned potential's, on the structures that it relaxed.", "cells": [{"cell": "clean grain", "dft_version": "0.2.0", "k_mesh": [6, 6, 6], "energy_eV": -631290.782181443, "stress_GPa": [[-0.0694, 0.0, 0.0], [0.0, -0.0694, -0.0], [0.0, -0.0, -0.0694]], "total_site_moment_bohr_magnetons": 86.29, "start_made_by": "the ideal lattice", "start_angstrom": {"symbols": ["Ni", "Ni", "Ni", "Ni", "Ni", "Ni", "Ni", "Ni", "Ni", "Ni", "Ni", "Ni", "Ni", "Ni", "Ni", "Ni", "Ni", "Ni", "Ni", "Ni", "Ni", "Ni", "Ni", "Ni", "Ni", "Ni", "Ni", "Ni", "Ni", "Ni", "Ni", "Ni", "Ni", "Ni", "Ni", "Ni", "Ni", "Ni", "Ni", "Ni", "Ni", "Ni", "Ni", "Ni", "Ni", "Ni", "Ni", "Ni", "Ni", "Ni", "Ni", "Ni", "Ni", "Ni", "Ni", "Ni", "Ni", "Ni", "Ni", "Ni", "Ni", "Ni", "Ni", "Ni", "Ni", "Ni", "Ni", "Ni", "Ni", "Ni", "Ni", "Ni", "Ni", "Ni", "Ni", "Ni", "Ni", "Ni", "Ni", "Ni", "Ni", "Ni", "Ni", "Ni", "Ni", "Ni", "Ni", "Ni", "Ni", "Ni", "Ni", "Ni", "Ni", "Ni", "Ni", "Ni", "Ni", "Ni", "Ni", "Ni", "Ni", "Ni", "Ni", "Ni", "Ni", "Ni", "Ni", "Ni"], "cell": [[10.4352, 0.0, 0.0], [0.0, 10.4352, 0.0], [0.0, 0.0, 10.4352]], "positions": [[0.0, 0.0, 0.0], [0.0, 1.7392, 1.7392], [1.7392, 0.0, 1.7392], [1.7392, 1.7392, 0.0], [0.0, 0.0, 3.4784], [0.0, 1.7392, 5.2176], [1.7392, 0.0, 5.2176], [1.7392, 1.7392, 3.4784], [0.0, 0.0, 6.9568], [0.0, 1.7392, 8.696], [1.7392, 0.0, 8.696], [1.7392, 1.7392, 6.9568], [0.0, 3.4784, 0.0], [0.0, 5.2176, 1.7392], [1.7392, 3.4784, 1.7392], [1.7392, 5.2176, 0.0], [0.0, 3.4784, 3.4784], [0.0, 5.2176, 5.2176], [1.7392, 3.4784, 5.2176], [1.7392, 5.2176, 3.4784], [0.0, 3.4784, 6.9568], [0.0, 5.2176, 8.696], [1.7392, 3.4784, 8.696], [1.7392, 5.2176, 6.9568], [0.0, 6.9568, 0.0], [0.0, 8.696, 1.7392], [1.7392, 6.9568, 1.7392], [1.7392, 8.696, 0.0], [0.0, 6.9568, 3.4784], [0.0, 8.696, 5.2176], [1.7392, 6.9568, 5.2176], [1.7392, 8.696, 3.4784], [0.0, 6.9568, 6.9568], [0.0, 8.696, 8.696], [1.7392, 6.9568, 8.696], [1.7392, 8.696, 6.9568], [3.4784, 0.0, 0.0], [3.4784, 1.7392, 1.7392], [5.2176, 0.0, 1.7392], [5.2176, 1.7392, 0.0], [3.4784, 0.0, 3.4784], [3.4784, 1.7392, 5.2176], [5.2176, 0.0, 5.2176], [5.2176, 1.7392, 3.4784], [3.4784, 0.0, 6.9568], [3.4784, 1.7392, 8.696], [5.2176, 0.0, 8.696], [5.2176, 1.7392, 6.9568], [3.4784, 3.4784, 0.0], [3.4784, 5.2176, 1.7392], [5.2176, 3.4784, 1.7392], [5.2176, 5.2176, 0.0], [3.4784, 3.4784, 3.4784], [3.4784, 5.2176, 5.2176], [5.2176, 3.4784, 5.2176], [5.2176, 5.2176, 3.4784], [3.4784, 3.4784, 6.9568], [3.4784, 5.2176, 8.696], [5.2176, 3.4784, 8.696], [5.2176, 5.2176, 6.9568], [3.4784, 6.9568, 0.0], [3.4784, 8.696, 1.7392], [5.2176, 6.9568, 1.7392], [5.2176, 8.696, 0.0], [3.4784, 6.9568, 3.4784], [3.4784, 8.696, 5.2176], [5.2176, 6.9568, 5.2176], [5.2176, 8.696, 3.4784], [3.4784, 6.9568, 6.9568], [3.4784, 8.696, 8.696], [5.2176, 6.9568, 8.696], [5.2176, 8.696, 6.9568], [6.9568, 0.0, 0.0], [6.9568, 1.7392, 1.7392], [8.696, 0.0, 1.7392], [8.696, 1.7392, 0.0], [6.9568, 0.0, 3.4784], [6.9568, 1.7392, 5.2176], [8.696, 0.0, 5.2176], [8.696, 1.7392, 3.4784], [6.9568, 0.0, 6.9568], [6.9568, 1.7392, 8.696], [8.696, 0.0, 8.696], [8.696, 1.7392, 6.9568], [6.9568, 3.4784, 0.0], [6.9568, 5.2176, 1.7392], [8.696, 3.4784, 1.7392], [8.696, 5.2176, 0.0], [6.9568, 3.4784, 3.4784], [6.9568, 5.2176, 5.2176], [8.696, 3.4784, 5.2176], [8.696, 5.2176, 3.4784], [6.9568, 3.4784, 6.9568], [6.9568, 5.2176, 8.696], [8.696, 3.4784, 8.696], [8.696, 5.2176, 6.9568], [6.9568, 6.9568, 0.0], [6.9568, 8.696, 1.7392], [8.696, 6.9568, 1.7392], [8.696, 8.696, 0.0], [6.9568, 6.9568, 3.4784], [6.9568, 8.696, 5.2176], [8.696, 6.9568, 5.2176], [8.696, 8.696, 3.4784], [6.9568, 6.9568, 6.9568], [6.9568, 8.696, 8.696], [8.696, 6.9568, 8.696], [8.696, 8.696, 6.9568]]}, "relaxed_by_dft_angstrom": {"symbols": ["Ni", "Ni", "Ni", "Ni", "Ni", "Ni", "Ni", "Ni", "Ni", "Ni", "Ni", "Ni", "Ni", "Ni", "Ni", "Ni", "Ni", "Ni", "Ni", "Ni", "Ni", "Ni", "Ni", "Ni", "Ni", "Ni", "Ni", "Ni", "Ni", "Ni", "Ni", "Ni", "Ni", "Ni", "Ni", "Ni", "Ni", "Ni", "Ni", "Ni", "Ni", "Ni", "Ni", "Ni", "Ni", "Ni", "Ni", "Ni", "Ni", "Ni", "Ni", "Ni", "Ni", "Ni", "Ni", "Ni", "Ni", "Ni", "Ni", "Ni", "Ni", "Ni", "Ni", "Ni", "Ni", "Ni", "Ni", "Ni", "Ni", "Ni", "Ni", "Ni", "Ni", "Ni", "Ni", "Ni", "Ni", "Ni", "Ni", "Ni", "Ni", "Ni", "Ni", "Ni", "Ni", "Ni", "Ni", "Ni", "Ni", "Ni", "Ni", "Ni", "Ni", "Ni", "Ni", "Ni", "Ni", "Ni", "Ni", "Ni", "Ni", "Ni", "Ni", "Ni", "Ni", "Ni", "Ni", "Ni"], "cell": [[10.4352, 0.0, 0.0], [0.0, 10.4352, 0.0], [0.0, 0.0, 10.4352]], "positions": [[-0.0, -0.0, -0.0], [-0.0, 1.7392, 1.7392], [1.7392, -0.0, 1.7392], [1.7392, 1.7392, -0.0], [-0.0, -0.0, 3.4784], [-0.0, 1.7392, 5.2176], [1.7392, -0.0, 5.2176], [1.7392, 1.7392, 3.4784], [-0.0, -0.0, 6.9568], [-0.0, 1.7392, 8.696], [1.7392, -0.0, 8.696], [1.7392, 1.7392, 6.9568], [-0.0, 3.4784, -0.0], [-0.0, 5.2176, 1.7392], [1.7392, 3.4784, 1.7392], [1.7392, 5.2176, -0.0], [-0.0, 3.4784, 3.4784], [-0.0, 5.2176, 5.2176], [1.7392, 3.4784, 5.2176], [1.7392, 5.2176, 3.4784], [-0.0, 3.4784, 6.9568], [-0.0, 5.2176, 8.696], [1.7392, 3.4784, 8.696], [1.7392, 5.2176, 6.9568], [-0.0, 6.9568, -0.0], [-0.0, 8.696, 1.7392], [1.7392, 6.9568, 1.7392], [1.7392, 8.696, -0.0], [-0.0, 6.9568, 3.4784], [-0.0, 8.696, 5.2176], [1.7392, 6.9568, 5.2176], [1.7392, 8.696, 3.4784], [-0.0, 6.9568, 6.9568], [-0.0, 8.696, 8.696], [1.7392, 6.9568, 8.696], [1.7392, 8.696, 6.9568], [3.4784, -0.0, -0.0], [3.4784, 1.7392, 1.7392], [5.2176, -0.0, 1.7392], [5.2176, 1.7392, -0.0], [3.4784, -0.0, 3.4784], [3.4784, 1.7392, 5.2176], [5.2176, -0.0, 5.2176], [5.2176, 1.7392, 3.4784], [3.4784, -0.0, 6.9568], [3.4784, 1.7392, 8.696], [5.2176, -0.0, 8.696], [5.2176, 1.7392, 6.9568], [3.4784, 3.4784, -0.0], [3.4784, 5.2176, 1.7392], [5.2176, 3.4784, 1.7392], [5.2176, 5.2176, -0.0], [3.4784, 3.4784, 3.4784], [3.4784, 5.2176, 5.2176], [5.2176, 3.4784, 5.2176], [5.2176, 5.2176, 3.4784], [3.4784, 3.4784, 6.9568], [3.4784, 5.2176, 8.696], [5.2176, 3.4784, 8.696], [5.2176, 5.2176, 6.9568], [3.4784, 6.9568, -0.0], [3.4784, 8.696, 1.7392], [5.2176, 6.9568, 1.7392], [5.2176, 8.696, -0.0], [3.4784, 6.9568, 3.4784], [3.4784, 8.696, 5.2176], [5.2176, 6.9568, 5.2176], [5.2176, 8.696, 3.4784], [3.4784, 6.9568, 6.9568], [3.4784, 8.696, 8.696], [5.2176, 6.9568, 8.696], [5.2176, 8.696, 6.9568], [6.9568, -0.0, -0.0], [6.9568, 1.7392, 1.7392], [8.696, -0.0, 1.7392], [8.696, 1.7392, -0.0], [6.9568, -0.0, 3.4784], [6.9568, 1.7392, 5.2176], [8.696, -0.0, 5.2176], [8.696, 1.7392, 3.4784], [6.9568, -0.0, 6.9568], [6.9568, 1.7392, 8.696], [8.696, -0.0, 8.696], [8.696, 1.7392, 6.9568], [6.9568, 3.4784, -0.0], [6.9568, 5.2176, 1.7392], [8.696, 3.4784, 1.7392], [8.696, 5.2176, -0.0], [6.9568, 3.4784, 3.4784], [6.9568, 5.2176, 5.2176], [8.696, 3.4784, 5.2176], [8.696, 5.2176, 3.4784], [6.9568, 3.4784, 6.9568], [6.9568, 5.2176, 8.696], [8.696, 3.4784, 8.696], [8.696, 5.2176, 6.9568], [6.9568, 6.9568, -0.0], [6.9568, 8.696, 1.7392], [8.696, 6.9568, 1.7392], [8.696, 8.696, -0.0], [6.9568, 6.9568, 3.4784], [6.9568, 8.696, 5.2176], [8.696, 6.9568, 5.2176], [8.696, 8.696, 3.4784], [6.9568, 6.9568, 6.9568], [6.9568, 8.696, 8.696], [8.696, 6.9568, 8.696], [8.696, 8.696, 6.9568]]}}, {"cell": "grain with one Cr", "site": "in place of one Ni, 12 neighbours at 2.48 Å and the next at 3.47, +2.5 µB", "energy_from_the_grain_eV": 0.0, "dft_version": "0.2.0", "k_mesh": [6, 6, 6], "energy_eV": -628827.9145753579, "stress_GPa": [[-0.5332, 0.0, -0.0], [0.0, -0.5332, -0.0], [-0.0, -0.0, -0.5332]], "total_site_moment_bohr_magnetons": 87.28, "start_made_by": "relaxation in the learned potential PET-OMat", "start_angstrom": {"symbols": ["Cr", "Ni", "Ni", "Ni", "Ni", "Ni", "Ni", "Ni", "Ni", "Ni", "Ni", "Ni", "Ni", "Ni", "Ni", "Ni", "Ni", "Ni", "Ni", "Ni", "Ni", "Ni", "Ni", "Ni", "Ni", "Ni", "Ni", "Ni", "Ni", "Ni", "Ni", "Ni", "Ni", "Ni", "Ni", "Ni", "Ni", "Ni", "Ni", "Ni", "Ni", "Ni", "Ni", "Ni", "Ni", "Ni", "Ni", "Ni", "Ni", "Ni", "Ni", "Ni", "Ni", "Ni", "Ni", "Ni", "Ni", "Ni", "Ni", "Ni", "Ni", "Ni", "Ni", "Ni", "Ni", "Ni", "Ni", "Ni", "Ni", "Ni", "Ni", "Ni", "Ni", "Ni", "Ni", "Ni", "Ni", "Ni", "Ni", "Ni", "Ni", "Ni", "Ni", "Ni", "Ni", "Ni", "Ni", "Ni", "Ni", "Ni", "Ni", "Ni", "Ni", "Ni", "Ni", "Ni", "Ni", "Ni", "Ni", "Ni", "Ni", "Ni", "Ni", "Ni", "Ni", "Ni", "Ni", "Ni"], "cell": [[10.4352, 0.0, 0.0], [0.0, 10.4352, 0.0], [0.0, 0.0, 10.4352]], "positions": [[0.001142, 0.002503, 0.005775], [0.001142, 1.736831, 1.740102], [1.735469, 0.002503, 1.740102], [1.735469, 1.736831, 0.005775], [0.001142, 0.002503, 3.487551], [0.001142, 1.742811, 5.223375], [1.74145, 0.002503, 5.223375], [1.740253, 1.741615, 3.483886], [0.001142, 0.002503, 6.9592], [0.001142, 1.736831, 8.706648], [1.735469, 0.002503, 8.706648], [1.740253, 1.741615, 6.962865], [0.001142, 3.484279, 0.005775], [0.001142, 5.220103, 1.746083], [1.740253, 3.480614, 1.744887], [1.74145, 5.220103, 0.005775], [0.001142, 3.487855, 3.491127], [0.001142, 5.220103, 5.223375], [1.741739, 3.480515, 5.223375], [1.741739, 5.220103, 3.483787], [0.001142, 3.487855, 6.955623], [0.001142, 5.220103, 8.700667], [1.740253, 3.480614, 8.701863], [1.741739, 5.220103, 6.962964], [0.001142, 6.955928, 0.005775], [0.001142, 8.703376, 1.740102], [1.740253, 6.959593, 1.744887], [1.735469, 8.703376, 0.005775], [0.001142, 6.952351, 3.491127], [0.001142, 8.697395, 5.223375], [1.741739, 6.959692, 5.223375], [1.740253, 8.698591, 3.483886], [0.001142, 6.952351, 6.955623], [0.001142, 8.703376, 8.706648], [1.740253, 6.959593, 8.701863], [1.740253, 8.698591, 6.962865], [3.482917, 0.002503, 0.005775], [3.479252, 1.741615, 1.744887], [5.218742, 0.002503, 1.746083], [5.218742, 1.742811, 0.005775], [3.486494, 0.002503, 3.491127], [3.479153, 1.743101, 5.223375], [5.218742, 0.002503, 5.223375], [5.218742, 1.743101, 3.483787], [3.486494, 0.002503, 6.955623], [3.479252, 1.741615, 8.701863], [5.218742, 0.002503, 8.700667], [5.218742, 1.743101, 6.962964], [3.486494, 3.487855, 0.005775], [3.479153, 5.220103, 1.746373], [5.218742, 3.480515, 1.746373], [5.218742, 5.220103, 0.005775], [3.479258, 3.480619, 3.483891], [3.479842, 5.220103, 5.223375], [5.218742, 3.481203, 5.223375], [5.218742, 5.220103, 3.484475], [3.479258, 3.480619, 6.962859], [3.479153, 5.220103, 8.700378], [5.218742, 3.480515, 8.700378], [5.218742, 5.220103, 6.962275], [3.486494, 6.952351, 0.005775], [3.479252, 8.698591, 1.744887], [5.218742, 6.959692, 1.746373], [5.218742, 8.697395, 0.005775], [3.479258, 6.959587, 3.483891], [3.479153, 8.697106, 5.223375], [5.218742, 6.959003, 5.223375], [5.218742, 8.697106, 3.483787], [3.479258, 6.959587, 6.962859], [3.479252, 8.698591, 8.701863], [5.218742, 6.959692, 8.700378], [5.218742, 8.697106, 6.962964], [6.954566, 0.002503, 0.005775], [6.958231, 1.741615, 1.744887], [8.702014, 0.002503, 1.740102], [8.702014, 1.736831, 0.005775], [6.95099, 0.002503, 3.491127], [6.95833, 1.743101, 5.223375], [8.696033, 0.002503, 5.223375], [8.69723, 1.741615, 3.483886], [6.95099, 0.002503, 6.955623], [6.958231, 1.741615, 8.701863], [8.702014, 0.002503, 8.706648], [8.69723, 1.741615, 6.962865], [6.95099, 3.487855, 0.005775], [6.95833, 5.220103, 1.746373], [8.69723, 3.480614, 1.744887], [8.696033, 5.220103, 0.005775], [6.958225, 3.480619, 3.483891], [6.957641, 5.220103, 5.223375], [8.695744, 3.480515, 5.223375], [8.695744, 5.220103, 3.483787], [6.958225, 3.480619, 6.962859], [6.95833, 5.220103, 8.700378], [8.69723, 3.480614, 8.701863], [8.695744, 5.220103, 6.962964], [6.95099, 6.952351, 0.005775], [6.958231, 8.698591, 1.744887], [8.69723, 6.959593, 1.744887], [8.702014, 8.703376, 0.005775], [6.958225, 6.959587, 3.483891], [6.95833, 8.697106, 5.223375], [8.695744, 6.959692, 5.223375], [8.69723, 8.698591, 3.483886], [6.958225, 6.959587, 6.962859], [6.958231, 8.698591, 8.701863], [8.69723, 6.959593, 8.701863], [8.69723, 8.698591, 6.962865]]}, "relaxed_by_dft_angstrom": {"symbols": ["Cr", "Ni", "Ni", "Ni", "Ni", "Ni", "Ni", "Ni", "Ni", "Ni", "Ni", "Ni", "Ni", "Ni", "Ni", "Ni", "Ni", "Ni", "Ni", "Ni", "Ni", "Ni", "Ni", "Ni", "Ni", "Ni", "Ni", "Ni", "Ni", "Ni", "Ni", "Ni", "Ni", "Ni", "Ni", "Ni", "Ni", "Ni", "Ni", "Ni", "Ni", "Ni", "Ni", "Ni", "Ni", "Ni", "Ni", "Ni", "Ni", "Ni", "Ni", "Ni", "Ni", "Ni", "Ni", "Ni", "Ni", "Ni", "Ni", "Ni", "Ni", "Ni", "Ni", "Ni", "Ni", "Ni", "Ni", "Ni", "Ni", "Ni", "Ni", "Ni", "Ni", "Ni", "Ni", "Ni", "Ni", "Ni", "Ni", "Ni", "Ni", "Ni", "Ni", "Ni", "Ni", "Ni", "Ni", "Ni", "Ni", "Ni", "Ni", "Ni", "Ni", "Ni", "Ni", "Ni", "Ni", "Ni", "Ni", "Ni", "Ni", "Ni", "Ni", "Ni", "Ni", "Ni", "Ni", "Ni"], "cell": [[10.4352, 0.0, 0.0], [0.0, 10.4352, 0.0], [0.0, 0.0, 10.4352]], "positions": [[0.001142, 0.002503, 0.005775], [0.001142, 1.756998, 1.76027], [1.755637, 0.002503, 1.76027], [1.755637, 1.756998, 0.005775], [0.001142, 0.002503, 3.479943], [0.001142, 1.741048, 5.223375], [1.739687, 0.002503, 5.223375], [1.742067, 1.743429, 3.485987], [0.001142, 0.002503, 6.966808], [0.001142, 1.756998, 8.68648], [1.755637, 0.002503, 8.68648], [1.742067, 1.743429, 6.960764], [0.001142, 3.476671, 0.005775], [0.001142, 5.220103, 1.74432], [1.742067, 3.482715, 1.7467], [1.739687, 5.220103, 0.005775], [0.001142, 3.49522, 3.498492], [0.001142, 5.220103, 5.223375], [1.743462, 3.481394, 5.223375], [1.743462, 5.220103, 3.484666], [0.001142, 3.49522, 6.948258], [0.001142, 5.220103, 8.70243], [1.742067, 3.482715, 8.70005], [1.743462, 5.220103, 6.962084], [0.001142, 6.963536, 0.005775], [0.001142, 8.683208, 1.76027], [1.742067, 6.957492, 1.7467], [1.755637, 8.683208, 0.005775], [0.001142, 6.944987, 3.498492], [0.001142, 8.699158, 5.223375], [1.743462, 6.958813, 5.223375], [1.742067, 8.696778, 3.485987], [0.001142, 6.944987, 6.948258], [0.001142, 8.683208, 8.68648], [1.742067, 6.957492, 8.70005], [1.742067, 8.696778, 6.960764], [3.475309, 0.002503, 0.005775], [3.481353, 1.743429, 1.7467], [5.218742, 0.002503, 1.74432], [5.218742, 1.741048, 0.005775], [3.493858, 0.002503, 3.498492], [3.480032, 1.744823, 5.223375], [5.218742, 0.002503, 5.223375], [5.218742, 1.744823, 3.484666], [3.493858, 0.002503, 6.948258], [3.481353, 1.743429, 8.70005], [5.218742, 0.002503, 8.70243], [5.218742, 1.744823, 6.962084], [3.493858, 3.49522, 0.005775], [3.480032, 5.220103, 1.748095], [5.218742, 3.481394, 1.748095], [5.218742, 5.220103, 0.005775], [3.479864, 3.481225, 3.484497], [3.480896, 5.220103, 5.223375], [5.218742, 3.482258, 5.223375], [5.218742, 5.220103, 3.48553], [3.479864, 3.481225, 6.962253], [3.480032, 5.220103, 8.698655], [5.218742, 3.481394, 8.698655], [5.218742, 5.220103, 6.96122], [3.493858, 6.944987, 0.005775], [3.481353, 8.696778, 1.7467], [5.218742, 6.958813, 1.748095], [5.218742, 8.699158, 0.005775], [3.479864, 6.958981, 3.484497], [3.480032, 8.695383, 5.223375], [5.218742, 6.957948, 5.223375], [5.218742, 8.695383, 3.484666], [3.479864, 6.958981, 6.962253], [3.481353, 8.696778, 8.70005], [5.218742, 6.958813, 8.698655], [5.218742, 8.695383, 6.962084], [6.962174, 0.002503, 0.005775], [6.95613, 1.743429, 1.7467], [8.681846, 0.002503, 1.76027], [8.681846, 1.756998, 0.005775], [6.943625, 0.002503, 3.498492], [6.957451, 1.744823, 5.223375], [8.697796, 0.002503, 5.223375], [8.695416, 1.743429, 3.485987], [6.943625, 0.002503, 6.948258], [6.95613, 1.743429, 8.70005], [8.681846, 0.002503, 8.68648], [8.695416, 1.743429, 6.960764], [6.943625, 3.49522, 0.005775], [6.957451, 5.220103, 1.748095], [8.695416, 3.482715, 1.7467], [8.697796, 5.220103, 0.005775], [6.957619, 3.481225, 3.484497], [6.956587, 5.220103, 5.223375], [8.694022, 3.481394, 5.223375], [8.694022, 5.220103, 3.484666], [6.957619, 3.481225, 6.962253], [6.957451, 5.220103, 8.698655], [8.695416, 3.482715, 8.70005], [8.694022, 5.220103, 6.962084], [6.943625, 6.944987, 0.005775], [6.95613, 8.696778, 1.7467], [8.695416, 6.957492, 1.7467], [8.681846, 8.683208, 0.005775], [6.957619, 6.958981, 3.484497], [6.957451, 8.695383, 5.223375], [8.694022, 6.958813, 5.223375], [8.695416, 8.696778, 3.485987], [6.957619, 6.958981, 6.962253], [6.95613, 8.696778, 8.70005], [8.695416, 6.957492, 8.70005], [8.695416, 8.696778, 6.960764]]}}, {"cell": "clean Σ5(210) tilt boundary", "dft_version": "0.2.0", "k_mesh": [5, 4, 2], "energy_eV": -514375.4687607335, "stress_GPa": [[2.1371, 0.0001, -0.1348], [0.0001, 3.2277, -0.0637], [-0.1348, -0.0637, -0.5934]], "total_site_moment_bohr_magnetons": 72.12, "start_made_by": "relaxation in the learned potential PET-OMat", "start_angstrom": {"symbols": ["Ni", "Ni", "Ni", "Ni", "Ni", "Ni", "Ni", "Ni", "Ni", "Ni", "Ni", "Ni", "Ni", "Ni", "Ni", "Ni", "Ni", "Ni", "Ni", "Ni", "Ni", "Ni", "Ni", "Ni", "Ni", "Ni", "Ni", "Ni", "Ni", "Ni", "Ni", "Ni", "Ni", "Ni", "Ni", "Ni", "Ni", "Ni", "Ni", "Ni", "Ni", "Ni", "Ni", "Ni", "Ni", "Ni", "Ni", "Ni", "Ni", "Ni", "Ni", "Ni", "Ni", "Ni", "Ni", "Ni", "Ni", "Ni", "Ni", "Ni", "Ni", "Ni", "Ni", "Ni", "Ni", "Ni", "Ni", "Ni", "Ni", "Ni", "Ni", "Ni", "Ni", "Ni", "Ni", "Ni", "Ni", "Ni", "Ni", "Ni", "Ni", "Ni", "Ni", "Ni", "Ni", "Ni", "Ni", "Ni"], "cell": [[6.9568, 0.0, 0.0], [0.0, 7.777939, -0.0], [-0.028987, 1.490772, 17.769768]], "positions": [[1.725689, 1.976491, 14.00694], [3.465594, 3.524766, 14.529342], [1.725414, 5.067471, 15.390601], [1.724205, 2.766764, 16.230009], [3.46329, 4.294978, 16.908952], [6.940482, 1.99427, 17.748361], [1.750888, 2.046204, 0.839851], [3.490792, 3.594479, 1.362253], [3.485547, 1.214253, 2.464736], [1.741833, 2.018969, 4.109696], [1.741341, 7.460923, 3.548519], [6.948535, 8.245686, 12.904457], [1.735941, 1.999016, 11.820674], [3.474649, 3.552001, 11.259497], [3.475516, 1.204352, 10.425096], [1.737266, 2.798121, 9.601908], [1.737673, 8.230225, 8.861344], [3.477462, 2.002513, 8.084547], [1.73902, 3.568457, 7.284646], [1.739609, 1.229714, 6.507849], [3.479215, 2.772849, 5.767285], [3.480165, 0.477648, 4.944097], [3.464889, 5.86546, 14.00694], [5.204794, 7.413736, 14.529342], [3.464614, 8.956441, 15.390601], [3.463405, 6.655733, 16.230009], [5.20249, 8.183947, 16.908952], [1.722882, 5.88324, 17.748361], [3.490088, 5.935173, 0.839851], [5.229992, 7.483448, 1.362253], [5.224747, 5.103223, 2.464736], [3.481033, 5.907939, 4.109696], [3.480541, 3.571954, 3.548519], [1.730935, 4.356716, 12.904457], [3.475141, 5.887986, 11.820674], [5.213849, 7.44097, 11.259497], [5.214716, 5.093322, 10.425096], [3.476466, 6.68709, 9.601908], [3.476873, 4.341256, 8.861344], [5.216662, 5.891482, 8.084547], [3.47822, 7.457426, 7.284646], [3.478809, 5.118683, 6.507849], [5.218415, 6.661819, 5.767285], [5.219365, 4.366617, 4.944097], [5.204089, 1.976491, 14.00694], [6.943994, 3.524766, 14.529342], [5.203814, 5.067471, 15.390601], [5.202605, 2.766764, 16.230009], [6.94169, 4.294978, 16.908952], [3.462082, 1.99427, 17.748361], [5.229288, 2.046204, 0.839851], [6.969192, 3.594479, 1.362253], [6.963947, 1.214253, 2.464736], [5.220233, 2.018969, 4.109696], [5.219741, 7.460923, 3.548519], [3.470135, 8.245686, 12.904457], [5.214341, 1.999016, 11.820674], [6.953049, 3.552001, 11.259497], [6.953916, 1.204352, 10.425096], [5.215666, 2.798121, 9.601908], [5.216073, 8.230225, 8.861344], [6.955862, 2.002513, 8.084547], [5.21742, 3.568457, 7.284646], [5.218009, 1.229714, 6.507849], [6.957615, 2.772849, 5.767285], [6.958565, 0.477648, 4.944097], [6.943289, 5.86546, 14.00694], [1.726394, 7.413736, 14.529342], [6.943014, 8.956441, 15.390601], [6.941805, 6.655733, 16.230009], [1.72409, 8.183947, 16.908952], [5.201282, 5.88324, 17.748361], [6.968488, 5.935173, 0.839851], [1.751592, 7.483448, 1.362253], [1.746347, 5.103223, 2.464736], [6.959433, 5.907939, 4.109696], [6.958941, 3.571954, 3.548519], [5.209335, 4.356716, 12.904457], [6.953541, 5.887986, 11.820674], [1.735449, 7.44097, 11.259497], [1.736316, 5.093322, 10.425096], [6.954866, 6.68709, 9.601908], [6.955273, 4.341256, 8.861344], [1.738262, 5.891482, 8.084547], [6.95662, 7.457426, 7.284646], [6.957209, 5.118683, 6.507849], [1.740015, 6.661819, 5.767285], [1.740965, 4.366617, 4.944097]]}, "relaxed_by_dft_angstrom": {"symbols": ["Ni", "Ni", "Ni", "Ni", "Ni", "Ni", "Ni", "Ni", "Ni", "Ni", "Ni", "Ni", "Ni", "Ni", "Ni", "Ni", "Ni", "Ni", "Ni", "Ni", "Ni", "Ni", "Ni", "Ni", "Ni", "Ni", "Ni", "Ni", "Ni", "Ni", "Ni", "Ni", "Ni", "Ni", "Ni", "Ni", "Ni", "Ni", "Ni", "Ni", "Ni", "Ni", "Ni", "Ni", "Ni", "Ni", "Ni", "Ni", "Ni", "Ni", "Ni", "Ni", "Ni", "Ni", "Ni", "Ni", "Ni", "Ni", "Ni", "Ni", "Ni", "Ni", "Ni", "Ni", "Ni", "Ni", "Ni", "Ni", "Ni", "Ni", "Ni", "Ni", "Ni", "Ni", "Ni", "Ni", "Ni", "Ni", "Ni", "Ni", "Ni", "Ni", "Ni", "Ni", "Ni", "Ni", "Ni", "Ni"], "cell": [[6.9568, 0.0, 0.0], [0.0, 7.777939, 0.0], [-0.028987, 1.490772, 17.769768]], "positions": [[1.725985, 1.972552, 14.000252], [3.465675, 3.532944, 14.53777], [1.725301, 5.07047, 15.395501], [1.724402, 2.764962, 16.223142], [3.463093, 4.296779, 16.915819], [6.940594, 1.991271, 17.74346], [1.750807, 2.038026, 0.831423], [3.490496, 3.598417, 1.368941], [3.485881, 1.221099, 2.466996], [1.742325, 2.009432, 4.12137], [1.741879, 7.462393, 3.549347], [6.948201, 8.238841, 12.902197], [1.735403, 1.997546, 11.819846], [3.474157, 3.561537, 11.247823], [3.475233, 1.210341, 10.416541], [1.736974, 2.797215, 9.600503], [1.737571, 8.229402, 8.856808], [3.477402, 2.004237, 8.085435], [1.739079, 3.566733, 7.283758], [1.739711, 1.230537, 6.512385], [3.479508, 2.773755, 5.76869], [3.480449, 0.471659, 4.952652], [3.465185, 5.861522, 14.000252], [5.204875, 7.421913, 14.53777], [3.464501, 8.95944, 15.395501], [3.463602, 6.653932, 16.223142], [5.202293, 8.185749, 16.915819], [1.722994, 5.880241, 17.74346], [3.490007, 5.926995, 0.831423], [5.229696, 7.487387, 1.368941], [5.225081, 5.110068, 2.466996], [3.481525, 5.898402, 4.12137], [3.481079, 3.573424, 3.549347], [1.730601, 4.349871, 12.902197], [3.474603, 5.886515, 11.819846], [5.213357, 7.450507, 11.247823], [5.214433, 5.09931, 10.416541], [3.476174, 6.686184, 9.600503], [3.476771, 4.340433, 8.856808], [5.216602, 5.893207, 8.085435], [3.478279, 7.455702, 7.283758], [3.478911, 5.119506, 6.512385], [5.218708, 6.662724, 5.76869], [5.219649, 4.360629, 4.952652], [5.204385, 1.972552, 14.000252], [6.944075, 3.532944, 14.53777], [5.203701, 5.07047, 15.395501], [5.202802, 2.764962, 16.223142], [6.941493, 4.296779, 16.915819], [3.462194, 1.991271, 17.74346], [5.229207, 2.038026, 0.831423], [6.968896, 3.598417, 1.368941], [6.964281, 1.221099, 2.466996], [5.220725, 2.009432, 4.12137], [5.220279, 7.462393, 3.549347], [3.469801, 8.238841, 12.902197], [5.213803, 1.997546, 11.819846], [6.952557, 3.561537, 11.247823], [6.953633, 1.210341, 10.416541], [5.215374, 2.797215, 9.600503], [5.215971, 8.229402, 8.856808], [6.955802, 2.004237, 8.085435], [5.217479, 3.566733, 7.283758], [5.218111, 1.230537, 6.512385], [6.957908, 2.773755, 5.76869], [6.958849, 0.471659, 4.952652], [6.943585, 5.861522, 14.000252], [1.726475, 7.421913, 14.53777], [6.942901, 8.95944, 15.395501], [6.942002, 6.653932, 16.223142], [1.723893, 8.185749, 16.915819], [5.201394, 5.880241, 17.74346], [6.968407, 5.926995, 0.831423], [1.751296, 7.487387, 1.368941], [1.746681, 5.110068, 2.466996], [6.959925, 5.898402, 4.12137], [6.959479, 3.573424, 3.549347], [5.209001, 4.349871, 12.902197], [6.953003, 5.886515, 11.819846], [1.734957, 7.450507, 11.247823], [1.736033, 5.09931, 10.416541], [6.954574, 6.686184, 9.600503], [6.955171, 4.340433, 8.856808], [1.738202, 5.893207, 8.085435], [6.956679, 7.455702, 7.283758], [6.957311, 5.119506, 6.512385], [1.740308, 6.662724, 5.76869], [1.741249, 4.360629, 4.952652]]}}, {"cell": "Σ5(210) tilt boundary with one Cr", "site": "in place of one Ni, 0.2 Å from site 2, 11 neighbours at 2.43–2.72 Å and the next at 3.05, +2.8 µB", "energy_from_the_grain_eV": -0.177, "dft_version": "0.2.0", "k_mesh": [5, 4, 2], "energy_eV": -511912.7811685513, "stress_GPa": [[1.4256, -0.0011, -0.1363], [-0.0011, 2.5321, -0.3677], [-0.1363, -0.3677, -0.789]], "total_site_moment_bohr_magnetons": 73.72, "start_made_by": "relaxation in the learned potential PET-OMat", "start_angstrom": {"symbols": ["Ni", "Ni", "Ni", "Ni", "Ni", "Ni", "Ni", "Ni", "Ni", "Ni", "Ni", "Ni", "Ni", "Ni", "Ni", "Ni", "Ni", "Ni", "Ni", "Ni", "Ni", "Ni", "Ni", "Ni", "Ni", "Ni", "Ni", "Ni", "Ni", "Ni", "Ni", "Cr", "Ni", "Ni", "Ni", "Ni", "Ni", "Ni", "Ni", "Ni", "Ni", "Ni", "Ni", "Ni", "Ni", "Ni", "Ni", "Ni", "Ni", "Ni", "Ni", "Ni", "Ni", "Ni", "Ni", "Ni", "Ni", "Ni", "Ni", "Ni", "Ni", "Ni", "Ni", "Ni", "Ni", "Ni", "Ni", "Ni", "Ni", "Ni", "Ni", "Ni", "Ni", "Ni", "Ni", "Ni", "Ni", "Ni", "Ni", "Ni", "Ni", "Ni", "Ni", "Ni", "Ni", "Ni", "Ni", "Ni"], "cell": [[6.9568, 0.0, 0.0], [0.0, 7.777939, 0.0], [-0.028987, 1.490772, 17.769768]], "positions": [[1.725675, 1.960171, 14.006804], [3.465567, 3.522594, 14.540142], [1.726439, 5.058833, 15.401662], [1.726375, 2.752125, 16.227319], [3.463273, 4.284491, 16.92213], [6.940968, 1.98259, 17.748618], [1.762064, 2.022797, 0.831693], [3.490486, 3.584922, 1.381502], [3.486019, 1.180227, 2.474351], [1.741172, 2.022478, 4.133358], [1.714888, 7.481097, 3.55578], [6.948178, 8.23857, 12.90969], [1.734441, 2.008337, 11.827034], [3.474486, 3.570934, 11.257685], [3.475486, 1.22152, 10.423929], [1.737178, 2.811059, 9.607408], [1.740142, 8.242755, 8.867209], [3.477412, 2.021135, 8.093975], [1.740775, 3.584464, 7.288798], [1.745872, 1.246457, 6.525073], [3.479433, 2.795642, 5.779173], [3.480216, 0.481867, 4.955568], [3.464502, 5.85287, 14.008153], [5.205274, 7.410832, 14.54247], [3.464536, 8.946363, 15.40134], [3.463836, 6.642238, 16.234075], [5.200077, 8.172688, 16.92211], [1.724343, 5.866896, 17.751421], [3.489514, 5.914358, 0.867567], [5.236622, 7.472868, 1.37529], [5.253172, 5.106414, 2.469469], [3.480004, 5.92738, 4.040348], [3.480353, 3.579694, 3.558515], [1.730242, 4.35005, 12.90913], [3.474965, 5.895797, 11.828079], [5.21343, 7.460316, 11.254529], [5.21467, 5.110946, 10.422368], [3.476128, 6.69652, 9.60796], [3.476807, 4.353461, 8.867265], [5.214, 5.907769, 8.088523], [3.478165, 7.470986, 7.290412], [3.478685, 5.143348, 6.497886], [5.215692, 6.678774, 5.773792], [5.217244, 4.379619, 4.953218], [5.204036, 1.960531, 14.006683], [6.94428, 3.521227, 14.540399], [5.202338, 5.05893, 15.401371], [5.201266, 2.752233, 16.22726], [6.941603, 4.284204, 16.916457], [3.462435, 1.97286, 17.749886], [5.218045, 2.022964, 0.831764], [6.968644, 3.570071, 1.368544], [6.964062, 1.25274, 2.463116], [5.221004, 2.022378, 4.132944], [5.246532, 7.479979, 3.555459], [3.469868, 8.23955, 12.909514], [5.215085, 2.007891, 11.827048], [6.952711, 3.572555, 11.252081], [6.954067, 1.221521, 10.423425], [5.215304, 2.810965, 9.607396], [5.213551, 8.242807, 8.867168], [6.955823, 2.0194, 8.093895], [5.215689, 3.584562, 7.288761], [5.211618, 1.246489, 6.525057], [6.957503, 2.781308, 5.78235], [6.958391, 0.490673, 4.978372], [6.943441, 5.849208, 14.007131], [1.725972, 7.410924, 14.543101], [6.942788, 8.948147, 15.403259], [6.942338, 6.641138, 16.227], [1.72652, 8.172755, 16.922428], [5.20051, 5.867226, 17.751364], [6.968419, 5.910967, 0.820799], [1.744265, 7.472626, 1.375811], [1.71806, 5.105327, 2.46893], [6.96032, 5.906523, 4.140157], [6.958762, 3.577512, 3.557465], [5.209502, 4.35061, 12.909315], [6.952914, 5.896556, 11.827238], [1.735336, 7.460353, 11.255217], [1.736544, 5.111241, 10.422473], [6.954692, 6.697578, 9.6079], [6.955277, 4.354773, 8.861504], [1.740778, 5.907805, 8.088402], [6.9565, 7.475179, 7.302565], [6.95715, 5.135196, 6.520499], [1.74259, 6.67891, 5.773862], [1.74289, 4.378699, 4.953675]]}, "relaxed_by_dft_angstrom": {"symbols": ["Ni", "Ni", "Ni", "Ni", "Ni", "Ni", "Ni", "Ni", "Ni", "Ni", "Ni", "Ni", "Ni", "Ni", "Ni", "Ni", "Ni", "Ni", "Ni", "Ni", "Ni", "Ni", "Ni", "Ni", "Ni", "Ni", "Ni", "Ni", "Ni", "Ni", "Ni", "Cr", "Ni", "Ni", "Ni", "Ni", "Ni", "Ni", "Ni", "Ni", "Ni", "Ni", "Ni", "Ni", "Ni", "Ni", "Ni", "Ni", "Ni", "Ni", "Ni", "Ni", "Ni", "Ni", "Ni", "Ni", "Ni", "Ni", "Ni", "Ni", "Ni", "Ni", "Ni", "Ni", "Ni", "Ni", "Ni", "Ni", "Ni", "Ni", "Ni", "Ni", "Ni", "Ni", "Ni", "Ni", "Ni", "Ni", "Ni", "Ni", "Ni", "Ni", "Ni", "Ni", "Ni", "Ni", "Ni", "Ni"], "cell": [[6.9568, 0.0, 0.0], [0.0, 7.777939, 0.0], [-0.028987, 1.490772, 17.769768]], "positions": [[1.725807, 1.955566, 14.010171], [3.46554, 3.516576, 14.539907], [1.72669, 5.049484, 15.39909], [1.726253, 2.742266, 16.231324], [3.462805, 4.274664, 16.924409], [6.940609, 1.972321, 17.758913], [1.771435, 2.006944, 0.833634], [3.490594, 3.579901, 1.387244], [3.485962, 1.154739, 2.484602], [1.732236, 2.036747, 4.140629], [1.640979, 7.53386, 3.564902], [6.948041, 8.238054, 12.91296], [1.734041, 2.010389, 11.830559], [3.474171, 3.572196, 11.255912], [3.475283, 1.22237, 10.429525], [1.735816, 2.814753, 9.611093], [1.739134, 8.247491, 8.8704], [3.47745, 2.028829, 8.103027], [1.741692, 3.596297, 7.293838], [1.752472, 1.259351, 6.533642], [3.479438, 2.816224, 5.7875], [3.480463, 0.507813, 4.948057], [3.465111, 5.846134, 14.007488], [5.205404, 7.40466, 14.540019], [3.464318, 8.939607, 15.400953], [3.463284, 6.632107, 16.230683], [5.197406, 8.163669, 16.919658], [1.723746, 5.85389, 17.746492], [3.489879, 5.897823, 0.860908], [5.230825, 7.444925, 1.386956], [5.318523, 5.073588, 2.430007], [3.482364, 5.975918, 3.906504], [3.480564, 3.533524, 3.555401], [1.731396, 4.349384, 12.908554], [3.474697, 5.898032, 11.828139], [5.213344, 7.460863, 11.258652], [5.215985, 5.113083, 10.425527], [3.476214, 6.700964, 9.608148], [3.476778, 4.35835, 8.873844], [5.2133, 5.914443, 8.091278], [3.478332, 7.477464, 7.28487], [3.479062, 5.156165, 6.503379], [5.218923, 6.69227, 5.775068], [5.209648, 4.38328, 4.954347], [5.204414, 1.95555, 14.010216], [6.94397, 3.514365, 14.536161], [5.202028, 5.049427, 15.399086], [5.200539, 2.74224, 16.231347], [6.941465, 4.269123, 16.909662], [3.461817, 1.957541, 17.753232], [5.208167, 2.007048, 0.833026], [6.96819, 3.540857, 1.358045], [6.963939, 1.27498, 2.448187], [5.230357, 2.037032, 4.140302], [5.321645, 7.534462, 3.564793], [3.46971, 8.238855, 12.909979], [5.215328, 2.010455, 11.830576], [6.952612, 3.573189, 11.255632], [6.953667, 1.223737, 10.428945], [5.216618, 2.814782, 9.611083], [5.214426, 8.2475, 8.870392], [6.955813, 2.025874, 8.098793], [5.2149, 3.596275, 7.293859], [5.205382, 1.259353, 6.533548], [6.95789, 2.795123, 5.791428], [6.958827, 0.517551, 5.023626], [6.943467, 5.84261, 14.007809], [1.725687, 7.404657, 14.540038], [6.942795, 8.941583, 15.406638], [6.941888, 6.631706, 16.222316], [1.72841, 8.163594, 16.919928], [5.200168, 5.85402, 17.745955], [6.968192, 5.899842, 0.794003], [1.749919, 7.444147, 1.387658], [1.653206, 5.072518, 2.431235], [6.959602, 5.905873, 4.155634], [6.959841, 3.588, 3.563273], [5.208006, 4.349336, 12.90855], [6.95311, 5.898471, 11.829445], [1.735029, 7.460831, 11.258623], [1.734609, 5.113053, 10.425548], [6.954599, 6.701557, 9.613421], [6.95524, 4.361739, 8.861914], [1.74159, 5.914426, 8.09126], [6.956642, 7.481274, 7.316801], [6.957223, 5.142899, 6.521883], [1.74011, 6.692289, 5.775141], [1.75118, 4.383617, 4.95466]]}}, {"cell": "Σ5(210) tilt boundary with one Cr", "site": "in place of one Ni, 0.0 Å from site 4, with like sites only 2.48 Å apart, 12 neighbours at 2.40–2.59 Å and the next at 3.32, +2.5 µB", "energy_from_the_grain_eV": 0.003, "dft_version": "0.2.0", "k_mesh": [5, 4, 2], "energy_eV": -511912.6008374296, "stress_GPa": [[1.5701, -0.0008, -0.1333], [-0.0008, 2.6892, -0.0399], [-0.1333, -0.0399, -0.9357]], "total_site_moment_bohr_magnetons": 72.96, "start_made_by": "relaxation in the learned potential PET-OMat", "start_angstrom": {"symbols": ["Ni", "Ni", "Cr", "Ni", "Ni", "Ni", "Ni", "Ni", "Ni", "Ni", "Ni", "Ni", "Ni", "Ni", "Ni", "Ni", "Ni", "Ni", "Ni", "Ni", "Ni", "Ni", "Ni", "Ni", "Ni", "Ni", "Ni", "Ni", "Ni", "Ni", "Ni", "Ni", "Ni", "Ni", "Ni", "Ni", "Ni", "Ni", "Ni", "Ni", "Ni", "Ni", "Ni", "Ni", "Ni", "Ni", "Ni", "Ni", "Ni", "Ni", "Ni", "Ni", "Ni", "Ni", "Ni", "Ni", "Ni", "Ni", "Ni", "Ni", "Ni", "Ni", "Ni", "Ni", "Ni", "Ni", "Ni", "Ni", "Ni", "Ni", "Ni", "Ni", "Ni", "Ni", "Ni", "Ni", "Ni", "Ni", "Ni", "Ni", "Ni", "Ni", "Ni", "Ni", "Ni", "Ni", "Ni", "Ni"], "cell": [[6.9568, 0.0, 0.0], [0.0, 7.777939, 0.0], [-0.028987, 1.490772, 17.769768]], "positions": [[1.725915, 1.999236, 14.001626], [3.466806, 3.539298, 14.548932], [1.724177, 5.079639, 15.372317], [1.724789, 2.781671, 16.227413], [3.460088, 4.305338, 16.916049], [6.94289, 1.999528, 17.753494], [1.75066, 2.040199, 0.841754], [3.489621, 3.602564, 1.375067], [3.47998, 1.221114, 2.477765], [1.741696, 2.010495, 4.13093], [1.741602, 7.463221, 3.555972], [6.949197, 8.239011, 12.910565], [1.735101, 1.995568, 11.825035], [3.472302, 3.564108, 11.254421], [3.4766, 1.212945, 10.423026], [1.736911, 2.799092, 9.607076], [1.737459, 8.232061, 8.863087], [3.477573, 2.005594, 8.091407], [1.738935, 3.567806, 7.289759], [1.739414, 1.232238, 6.519252], [3.479911, 2.775076, 5.774687], [3.480153, 0.472974, 4.959895], [3.472594, 5.864104, 13.999273], [5.205084, 7.43015, 14.566106], [3.456993, 8.966173, 15.405214], [3.457699, 6.655408, 16.22363], [5.202619, 8.201344, 16.927916], [1.723284, 5.870996, 17.736015], [3.489996, 5.92801, 0.831485], [5.229587, 7.489615, 1.377001], [5.224672, 5.110817, 2.470944], [3.482676, 5.899328, 4.128913], [3.4788, 3.574326, 3.554508], [1.730268, 4.363529, 12.908125], [3.474718, 5.889142, 11.816526], [5.213622, 7.453487, 11.254057], [5.214283, 5.100847, 10.419544], [3.476618, 6.689293, 9.60338], [3.47676, 4.341775, 8.862118], [5.216461, 5.894925, 8.09016], [3.478002, 7.457532, 7.289008], [3.479221, 5.120566, 6.518415], [5.218582, 6.663712, 5.775335], [5.219267, 4.361071, 4.95789], [5.20511, 1.951629, 14.009589], [6.94367, 3.539603, 14.548706], [5.204465, 5.074002, 15.402437], [5.203176, 2.769058, 16.231937], [6.945216, 4.304889, 16.916835], [3.460857, 1.999944, 17.753119], [5.229496, 2.038832, 0.862794], [6.969733, 3.602898, 1.375571], [6.969646, 1.219923, 2.477605], [5.220492, 2.011029, 4.12527], [5.218964, 7.463377, 3.556715], [3.469257, 8.238652, 12.910414], [5.213381, 2.001599, 11.829582], [6.954356, 3.56406, 11.253725], [6.952419, 1.212839, 10.423225], [5.215107, 2.798409, 9.607329], [5.215893, 8.23162, 8.861939], [6.955436, 2.005821, 8.091652], [5.217233, 3.568168, 7.28991], [5.218017, 1.232188, 6.517806], [6.957023, 2.774999, 5.774894], [6.958378, 0.472827, 4.959292], [6.936165, 5.864694, 13.998361], [1.726305, 7.423988, 14.540768], [6.951006, 8.966437, 15.406082], [6.948658, 6.655427, 16.223248], [1.72457, 8.181151, 16.925184], [5.201953, 5.884118, 17.747454], [6.968967, 5.928321, 0.830994], [1.751689, 7.48688, 1.374019], [1.746247, 5.118924, 2.482996], [6.95799, 5.899764, 4.128536], [6.960167, 3.57475, 3.55481], [5.208928, 4.339761, 12.904288], [6.952408, 5.888704, 11.816077], [1.734825, 7.452044, 11.25231], [1.736304, 5.103301, 10.415912], [6.95385, 6.689309, 9.603333], [6.955146, 4.341905, 8.862181], [1.737928, 5.895485, 8.088397], [6.956486, 7.457816, 7.288849], [6.956681, 5.120751, 6.518035], [1.740048, 6.66392, 5.774495], [1.741002, 4.361614, 4.960091]]}, "relaxed_by_dft_angstrom": {"symbols": ["Ni", "Ni", "Cr", "Ni", "Ni", "Ni", "Ni", "Ni", "Ni", "Ni", "Ni", "Ni", "Ni", "Ni", "Ni", "Ni", "Ni", "Ni", "Ni", "Ni", "Ni", "Ni", "Ni", "Ni", "Ni", "Ni", "Ni", "Ni", "Ni", "Ni", "Ni", "Ni", "Ni", "Ni", "Ni", "Ni", "Ni", "Ni", "Ni", "Ni", "Ni", "Ni", "Ni", "Ni", "Ni", "Ni", "Ni", "Ni", "Ni", "Ni", "Ni", "Ni", "Ni", "Ni", "Ni", "Ni", "Ni", "Ni", "Ni", "Ni", "Ni", "Ni", "Ni", "Ni", "Ni", "Ni", "Ni", "Ni", "Ni", "Ni", "Ni", "Ni", "Ni", "Ni", "Ni", "Ni", "Ni", "Ni", "Ni", "Ni", "Ni", "Ni", "Ni", "Ni", "Ni", "Ni", "Ni", "Ni"], "cell": [[6.9568, 0.0, 0.0], [0.0, 7.777939, 0.0], [-0.028987, 1.490772, 17.769768]], "positions": [[1.725839, 2.034407, 14.009172], [3.502352, 3.537198, 14.528677], [1.72514, 5.067725, 15.367725], [1.72428, 2.755758, 16.247167], [3.484351, 4.291925, 16.93358], [6.940849, 1.991626, 17.754209], [1.750751, 2.042567, 0.840642], [3.492593, 3.599666, 1.380901], [3.482135, 1.219731, 2.476734], [1.742176, 2.010276, 4.126984], [1.741762, 7.460491, 3.553976], [6.945476, 8.251069, 12.90662], [1.735392, 1.994984, 11.82745], [3.473058, 3.559525, 11.24763], [3.475188, 1.209508, 10.422797], [1.7369, 2.797076, 9.606572], [1.737502, 8.230094, 8.861332], [3.477121, 2.004081, 8.090851], [1.738969, 3.566842, 7.289575], [1.739583, 1.231179, 6.518212], [3.47967, 2.774267, 5.776324], [3.479002, 0.473368, 4.958574], [3.508566, 5.89109, 13.98909], [5.204596, 7.445482, 14.577865], [3.450703, 8.966968, 15.402805], [3.475316, 6.66707, 16.237352], [5.202251, 8.214177, 16.9359], [1.723008, 5.877198, 17.761523], [3.48819, 5.926874, 0.846258], [5.229675, 7.485798, 1.386743], [5.224985, 5.106376, 2.477014], [3.482943, 5.899345, 4.128671], [3.479174, 3.573836, 3.559707], [1.731318, 4.359992, 12.872264], [3.467544, 5.884116, 11.811806], [5.213434, 7.447605, 11.256756], [5.214456, 5.098869, 10.420308], [3.476445, 6.688651, 9.601121], [3.477894, 4.340808, 8.860347], [5.216531, 5.894376, 8.089538], [3.478537, 7.456968, 7.288263], [3.479306, 5.119913, 6.517833], [5.218603, 6.663336, 5.776807], [5.219488, 4.362017, 4.958561], [5.204528, 1.942976, 13.999148], [6.907527, 3.537068, 14.529091], [5.203779, 5.077032, 15.409006], [5.202767, 2.761791, 16.225446], [6.920217, 4.29196, 16.933762], [3.461849, 1.991616, 17.754164], [5.229072, 2.029166, 0.868653], [6.966688, 3.599692, 1.380919], [6.967833, 1.21978, 2.476776], [5.220529, 2.01066, 4.125654], [5.220042, 7.462175, 3.562947], [3.472767, 8.250244, 12.906573], [5.213745, 2.004681, 11.82026], [6.953703, 3.559604, 11.247716], [6.953657, 1.209585, 10.422758], [5.215318, 2.795717, 9.601596], [5.215924, 8.229901, 8.862858], [6.955912, 2.004087, 8.090838], [5.217367, 3.567398, 7.289238], [5.217992, 1.231199, 6.516948], [6.95745, 2.774251, 5.776332], [6.959953, 0.47338, 4.958503], [6.900177, 5.891498, 13.98894], [1.726819, 7.443101, 14.505297], [6.956667, 8.966864, 15.402926], [6.93021, 6.666997, 16.237436], [1.72389, 8.163128, 16.923647], [5.201331, 5.891116, 17.75885], [6.97016, 5.926902, 0.846175], [1.751285, 7.486537, 1.371537], [1.746297, 5.114622, 2.494563], [6.958204, 5.899365, 4.12858], [6.961052, 3.573805, 3.559767], [5.20888, 4.353914, 12.890033], [6.960115, 5.884207, 11.812072], [1.734962, 7.451252, 11.254681], [1.736021, 5.101068, 10.407496], [6.954253, 6.688588, 9.601204], [6.95392, 4.340782, 8.860327], [1.738135, 5.895131, 8.085706], [6.956225, 7.456957, 7.288276], [6.956692, 5.119906, 6.517817], [1.740178, 6.664613, 5.772995], [1.741088, 4.361815, 4.962109]]}}, {"cell": "Σ5(210) tilt boundary with one Cr", "site": "in place of one Ni, 0.1 Å from site 1, with like sites only 2.18 Å apart, 10 neighbours at 2.17–2.62 Å and the next at 3.36, -2.4 µB", "energy_from_the_grain_eV": 0.205, "dft_version": "0.2.0", "k_mesh": [5, 4, 2], "energy_eV": -511912.39839417295, "stress_GPa": [[1.8152, -0.0008, -0.1297], [-0.0008, 2.7499, -0.226], [-0.1297, -0.226, -0.9523]], "total_site_moment_bohr_magnetons": 66.78, "start_made_by": "relaxation in the learned potential PET-OMat", "start_angstrom": {"symbols": ["Ni", "Ni", "Ni", "Ni", "Ni", "Ni", "Ni", "Ni", "Ni", "Ni", "Ni", "Ni", "Ni", "Ni", "Ni", "Ni", "Ni", "Ni", "Ni", "Ni", "Ni", "Ni", "Ni", "Ni", "Ni", "Ni", "Ni", "Ni", "Ni", "Ni", "Ni", "Ni", "Ni", "Ni", "Ni", "Ni", "Ni", "Ni", "Ni", "Ni", "Ni", "Ni", "Ni", "Ni", "Ni", "Ni", "Ni", "Ni", "Ni", "Ni", "Ni", "Cr", "Ni", "Ni", "Ni", "Ni", "Ni", "Ni", "Ni", "Ni", "Ni", "Ni", "Ni", "Ni", "Ni", "Ni", "Ni", "Ni", "Ni", "Ni", "Ni", "Ni", "Ni", "Ni", "Ni", "Ni", "Ni", "Ni", "Ni", "Ni", "Ni", "Ni", "Ni", "Ni", "Ni", "Ni", "Ni", "Ni"], "cell": [[6.9568, 0.0, 0.0], [0.0, 7.777939, 0.0], [-0.028987, 1.490772, 17.769768]], "positions": [[1.728369, 1.973402, 14.006159], [3.465559, 3.533047, 14.549458], [1.726009, 5.069571, 15.40549], [1.724586, 2.764442, 16.230574], [3.462547, 4.296494, 16.927806], [6.940415, 1.989392, 17.745807], [1.730955, 2.048752, 0.855359], [3.490643, 3.591794, 1.382385], [3.486601, 1.221049, 2.463502], [1.741885, 2.019228, 4.119206], [1.751206, 7.468508, 3.554279], [6.947951, 8.241867, 12.90827], [1.735664, 2.002032, 11.825693], [3.474362, 3.566473, 11.251632], [3.476056, 1.215663, 10.421271], [1.73776, 2.802468, 9.605777], [1.738439, 8.234434, 8.86067], [3.477562, 2.009906, 8.089052], [1.737136, 3.571224, 7.287208], [1.738729, 1.237153, 6.514307], [3.479312, 2.78023, 5.773777], [3.480606, 0.48251, 4.958348], [3.464739, 5.858883, 14.005802], [5.208122, 7.420094, 14.537923], [3.463893, 8.955468, 15.402065], [3.463369, 6.655039, 16.218753], [5.206079, 8.179947, 16.91878], [1.704528, 5.87202, 17.77237], [3.489571, 5.925281, 0.819353], [5.224938, 7.485882, 1.370271], [5.209494, 5.117153, 2.464307], [3.481037, 5.907371, 4.151821], [3.480902, 3.586467, 3.560602], [1.733382, 4.351076, 12.90944], [3.474878, 5.891886, 11.824758], [5.214102, 7.455984, 11.251688], [5.215724, 5.104495, 10.422649], [3.476661, 6.691309, 9.605008], [3.477111, 4.345142, 8.862491], [5.217191, 5.897616, 8.090581], [3.478559, 7.461688, 7.287731], [3.478838, 5.124929, 6.522858], [5.222168, 6.668867, 5.774117], [5.221614, 4.365986, 4.959049], [5.200464, 1.97251, 14.006336], [6.943583, 3.528472, 14.534461], [5.201978, 5.069615, 15.40592], [5.202185, 2.764335, 16.229949], [6.941154, 4.29927, 16.942548], [3.461894, 1.979365, 17.739066], [5.247934, 2.048763, 0.853261], [6.967534, 3.599753, 1.39344], [6.963297, 1.206758, 2.467689], [5.221092, 2.018967, 4.12024], [5.21016, 7.467919, 3.554137], [3.470147, 8.239797, 12.90756], [5.214471, 2.002911, 11.825755], [6.953353, 3.567169, 11.253861], [6.954111, 1.21664, 10.419679], [5.215216, 2.802416, 9.605654], [5.21583, 8.23461, 8.860491], [6.956113, 2.008858, 8.091706], [5.21969, 3.57101, 7.286937], [5.219289, 1.237399, 6.514416], [6.958145, 2.776443, 5.768953], [6.958872, 0.477526, 4.952315], [6.942673, 5.853771, 14.008877], [1.72287, 7.420172, 14.537247], [6.94278, 8.96151, 15.40018], [6.942203, 6.656363, 16.227503], [1.719746, 8.179993, 16.918989], [5.219704, 5.872183, 17.771514], [6.96722, 5.910106, 0.866178], [1.754402, 7.485456, 1.370524], [1.762578, 5.116905, 2.463718], [6.959895, 5.909581, 4.120133], [6.959037, 3.582574, 3.518577], [5.206343, 4.351475, 12.909164], [6.953495, 5.892937, 11.82797], [1.735258, 7.455979, 11.251559], [1.735998, 5.10503, 10.422152], [6.954684, 6.691043, 9.605621], [6.955414, 4.345175, 8.861962], [1.738176, 5.897961, 8.090633], [6.956824, 7.461167, 7.287573], [6.957307, 5.123816, 6.515544], [1.736804, 6.668805, 5.774165], [1.739038, 4.365613, 4.959255]]}, "relaxed_by_dft_angstrom": {"symbols": ["Ni", "Ni", "Ni", "Ni", "Ni", "Ni", "Ni", "Ni", "Ni", "Ni", "Ni", "Ni", "Ni", "Ni", "Ni", "Ni", "Ni", "Ni", "Ni", "Ni", "Ni", "Ni", "Ni", "Ni", "Ni", "Ni", "Ni", "Ni", "Ni", "Ni", "Ni", "Ni", "Ni", "Ni", "Ni", "Ni", "Ni", "Ni", "Ni", "Ni", "Ni", "Ni", "Ni", "Ni", "Ni", "Ni", "Ni", "Ni", "Ni", "Ni", "Ni", "Cr", "Ni", "Ni", "Ni", "Ni", "Ni", "Ni", "Ni", "Ni", "Ni", "Ni", "Ni", "Ni", "Ni", "Ni", "Ni", "Ni", "Ni", "Ni", "Ni", "Ni", "Ni", "Ni", "Ni", "Ni", "Ni", "Ni", "Ni", "Ni", "Ni", "Ni", "Ni", "Ni", "Ni", "Ni", "Ni", "Ni"], "cell": [[6.9568, 0.0, 0.0], [0.0, 7.777939, 0.0], [-0.028987, 1.490772, 17.769768]], "positions": [[1.726351, 1.960063, 14.001193], [3.465879, 3.520289, 14.529587], [1.727303, 5.057695, 15.39377], [1.72507, 2.751655, 16.217252], [3.463421, 4.283442, 16.91086], [6.940721, 1.987746, 17.748972], [1.771885, 2.011756, 0.817532], [3.490834, 3.588028, 1.374894], [3.485803, 1.224962, 2.468968], [1.736358, 2.033889, 4.122277], [1.751317, 7.484565, 3.560096], [6.948209, 8.237357, 12.90564], [1.735596, 2.002392, 11.823675], [3.474076, 3.565664, 11.254964], [3.475126, 1.216128, 10.422805], [1.737593, 2.805436, 9.608291], [1.737555, 8.238855, 8.865285], [3.477154, 2.015013, 8.092192], [1.738876, 3.578412, 7.295634], [1.740123, 1.24482, 6.520665], [3.479049, 2.789086, 5.775945], [3.480064, 0.496804, 4.963277], [3.465451, 5.850276, 14.001805], [5.207689, 7.409746, 14.533567], [3.464748, 8.94528, 15.392289], [3.463947, 6.645992, 16.213614], [5.206543, 8.174363, 16.913326], [1.723743, 5.870614, 17.744005], [3.490238, 5.915458, 0.816546], [5.218873, 7.470804, 1.372641], [5.192256, 5.148518, 2.481949], [3.481263, 5.923168, 4.157048], [3.480656, 3.59798, 3.558727], [1.731179, 4.350289, 12.903647], [3.474535, 5.892403, 11.823306], [5.213227, 7.454752, 11.254122], [5.215317, 5.105431, 10.423638], [3.476006, 6.694522, 9.606842], [3.47655, 4.350067, 8.868352], [5.216972, 5.904306, 8.094241], [3.477986, 7.469669, 7.292587], [3.478491, 5.134665, 6.532079], [5.220107, 6.680684, 5.779845], [5.209368, 4.380615, 4.973519], [5.204516, 1.960155, 14.001247], [6.944342, 3.519562, 14.522734], [5.202219, 5.057666, 15.393773], [5.2026, 2.751671, 16.217384], [6.941755, 4.28084, 16.910181], [3.462456, 1.961615, 17.726425], [5.208691, 2.01158, 0.817968], [6.969975, 3.567327, 1.423195], [6.963579, 1.172068, 2.474346], [5.225622, 2.033734, 4.122848], [5.210327, 7.484581, 3.560121], [3.469829, 8.237441, 12.904123], [5.213491, 2.002384, 11.823729], [6.952466, 3.566042, 11.25483], [6.953508, 1.216129, 10.42309], [5.214413, 2.805426, 9.608318], [5.215579, 8.238848, 8.865293], [6.955563, 2.013664, 8.097311], [5.217051, 3.578388, 7.29567], [5.217076, 1.244786, 6.520778], [6.957531, 2.781752, 5.791105], [6.958565, 0.487825, 4.960972], [6.943848, 5.849892, 14.006606], [1.724083, 7.409719, 14.53363], [6.943099, 8.949112, 15.396078], [6.942173, 6.642175, 16.229093], [1.720177, 8.174445, 16.913296], [5.20133, 5.870439, 17.744223], [6.968583, 5.93304, 0.842017], [1.762381, 7.471141, 1.372603], [1.779735, 5.149762, 2.481361], [6.95957, 5.928934, 4.128566], [6.958379, 3.610124, 3.59494], [5.208489, 4.350324, 12.90364], [6.952912, 5.89286, 11.826968], [1.734905, 7.454748, 11.254119], [1.734902, 5.105418, 10.423667], [6.954407, 6.694421, 9.608084], [6.954952, 4.350228, 8.865813], [1.737347, 5.90429, 8.094245], [6.956442, 7.468504, 7.292312], [6.957015, 5.13241, 6.520874], [1.738283, 6.680604, 5.779777], [1.750541, 4.380611, 4.973034]]}}, {"cell": "Σ5(210) tilt boundary with one Cr", "site": "interstitial, 11 neighbours at 2.16–2.89 Å and the next at 3.44, -1.8 µB", "energy_from_the_grain_eV": 0.932, "dft_version": "0.2.0", "k_mesh": [5, 4, 2], "energy_eV": -517756.8500265122, "stress_GPa": [[-0.1865, -0.002, -0.1382], [-0.002, 1.0232, -0.0078], [-0.1382, -0.0078, -3.7631]], "total_site_moment_bohr_magnetons": 66.79, "start_made_by": "relaxation in the learned potential PET-OMat", "start_angstrom": {"symbols": ["Ni", "Ni", "Ni", "Ni", "Ni", "Ni", "Ni", "Ni", "Ni", "Ni", "Ni", "Ni", "Ni", "Ni", "Ni", "Ni", "Ni", "Ni", "Ni", "Ni", "Ni", "Ni", "Ni", "Ni", "Ni", "Ni", "Ni", "Ni", "Ni", "Ni", "Ni", "Ni", "Ni", "Ni", "Ni", "Ni", "Ni", "Ni", "Ni", "Ni", "Ni", "Ni", "Ni", "Ni", "Ni", "Ni", "Ni", "Ni", "Ni", "Ni", "Ni", "Ni", "Ni", "Ni", "Ni", "Ni", "Ni", "Ni", "Ni", "Ni", "Ni", "Ni", "Ni", "Ni", "Ni", "Ni", "Ni", "Ni", "Ni", "Ni", "Ni", "Ni", "Ni", "Ni", "Ni", "Ni", "Ni", "Ni", "Ni", "Ni", "Ni", "Ni", "Ni", "Ni", "Ni", "Ni", "Ni", "Ni", "Cr"], "cell": [[6.9568, 0.0, 0.0], [0.0, 7.777939, 0.0], [-0.028987, 1.490772, 17.769768]], "positions": [[1.728385, 1.92829, 14.016699], [3.453354, 3.479228, 14.590838], [1.728344, 5.01054, 15.511233], [1.727094, 2.729427, 16.263664], [3.48863, 4.266459, 16.956082], [6.939742, 1.977565, 17.787546], [1.752961, 2.032801, 0.854656], [3.501941, 3.584751, 1.392823], [3.483756, 1.23639, 2.482413], [1.743383, 2.046837, 4.105607], [1.742776, 7.494361, 3.560712], [6.936461, 8.181512, 12.906106], [1.736036, 2.006198, 11.826016], [3.461126, 3.557838, 11.223142], [3.463469, 1.251773, 10.361935], [1.738156, 2.798035, 9.573634], [1.738832, 8.258258, 8.798483], [3.481505, 2.034657, 8.050232], [1.740121, 3.596749, 7.276227], [1.740873, 1.26628, 6.485431], [3.476258, 2.808204, 5.756832], [3.474865, 0.508666, 4.944684], [3.377868, 5.814508, 14.052614], [5.20549, 7.442338, 14.771512], [3.455287, 8.944806, 15.458598], [3.450363, 6.627253, 16.293672], [5.204445, 8.177523, 17.027671], [1.725483, 5.863636, 17.800269], [3.494626, 5.920344, 0.881997], [5.232013, 7.493554, 1.430665], [5.226525, 5.116184, 2.488956], [3.482798, 5.932396, 4.116608], [3.477944, 3.613086, 3.56058], [1.73137, 4.284759, 12.93604], [3.292351, 5.879934, 11.796634], [5.215242, 7.539472, 11.00821], [5.214667, 5.122889, 10.467882], [3.456679, 6.703657, 9.549148], [3.506711, 4.356165, 8.83268], [5.217459, 5.91881, 8.085266], [3.478244, 7.484721, 7.252346], [3.485365, 5.147099, 6.499047], [5.219598, 6.687571, 5.770975], [5.220649, 4.392451, 4.949258], [5.205991, 1.915144, 14.020892], [6.96146, 3.478172, 14.592222], [5.206113, 5.032303, 15.40463], [5.205667, 2.729961, 16.2451], [6.92169, 4.2669, 16.955995], [3.46831, 1.977766, 17.788062], [5.231696, 2.02644, 0.853989], [6.962184, 3.584642, 1.393091], [6.969931, 1.236114, 2.482407], [5.222093, 2.050863, 4.098496], [5.220536, 7.498783, 3.584927], [3.486274, 8.181187, 12.905463], [5.21553, 1.982393, 11.812697], [6.968083, 3.558587, 11.222015], [6.968269, 1.252179, 10.36112], [5.216143, 2.817365, 9.594139], [5.217437, 8.273633, 8.75108], [6.954017, 2.034811, 8.05008], [5.218297, 3.591314, 7.266284], [5.219362, 1.270852, 6.455713], [6.963275, 2.808139, 5.756826], [6.9666, 0.508524, 4.944352], [7.03754, 5.813014, 14.053461], [1.729042, 7.413319, 14.618572], [6.956373, 8.943882, 15.457588], [6.960063, 6.627339, 16.293435], [1.726143, 8.16611, 16.973306], [5.204151, 5.864123, 17.768464], [6.967905, 5.92025, 0.882527], [1.753487, 7.485569, 1.396913], [1.74832, 5.116517, 2.488711], [6.960705, 5.932816, 4.116169], [6.964055, 3.613631, 3.56085], [5.212887, 4.155093, 12.935235], [7.132709, 5.881616, 11.797418], [1.735769, 7.517532, 11.151369], [1.736362, 5.066233, 10.282445], [6.976004, 6.70361, 9.548833], [6.926795, 4.355972, 8.832119], [1.739241, 5.912931, 8.041369], [6.958979, 7.484806, 7.252103], [6.952845, 5.147167, 6.498852], [1.741369, 6.68998, 5.757309], [1.742359, 4.394457, 4.955633], [5.210873, 6.4157, 12.851037]]}, "relaxed_by_dft_angstrom": {"symbols": ["Ni", "Ni", "Ni", "Ni", "Ni", "Ni", "Ni", "Ni", "Ni", "Ni", "Ni", "Ni", "Ni", "Ni", "Ni", "Ni", "Ni", "Ni", "Ni", "Ni", "Ni", "Ni", "Ni", "Ni", "Ni", "Ni", "Ni", "Ni", "Ni", "Ni", "Ni", "Ni", "Ni", "Ni", "Ni", "Ni", "Ni", "Ni", "Ni", "Ni", "Ni", "Ni", "Ni", "Ni", "Ni", "Ni", "Ni", "Ni", "Ni", "Ni", "Ni", "Ni", "Ni", "Ni", "Ni", "Ni", "Ni", "Ni", "Ni", "Ni", "Ni", "Ni", "Ni", "Ni", "Ni", "Ni", "Ni", "Ni", "Ni", "Ni", "Ni", "Ni", "Ni", "Ni", "Ni", "Ni", "Ni", "Ni", "Ni", "Ni", "Ni", "Ni", "Ni", "Ni", "Ni", "Ni", "Ni", "Ni", "Cr"], "cell": [[6.9568, 0.0, 0.0], [0.0, 7.777939, 0.0], [-0.028987, 1.490772, 17.769768]], "positions": [[1.727745, 1.943841, 14.019345], [3.454918, 3.483673, 14.586866], [1.727796, 5.016892, 15.519819], [1.726146, 2.741018, 16.266215], [3.490505, 4.275907, 16.953288], [6.939966, 1.987936, 17.788367], [1.752562, 2.039331, 0.856612], [3.501651, 3.589504, 1.391902], [3.481655, 1.237106, 2.482187], [1.743939, 2.042578, 4.108077], [1.743351, 7.49133, 3.560231], [6.969595, 8.210431, 12.902171], [1.737021, 2.000189, 11.822359], [3.463558, 3.542497, 11.223879], [3.463857, 1.237603, 10.362743], [1.73844, 2.793275, 9.573188], [1.739411, 8.252999, 8.795653], [3.481419, 2.029389, 8.050164], [1.740543, 3.59, 7.272865], [1.741275, 1.260165, 6.485231], [3.478773, 2.803591, 5.755606], [3.476545, 0.504638, 4.943397], [3.351303, 5.822024, 14.058694], [5.205001, 7.448313, 14.803462], [3.454952, 8.953565, 15.459558], [3.446608, 6.637368, 16.298139], [5.203711, 8.188932, 17.03214], [1.724746, 5.870923, 17.801919], [3.494622, 5.929212, 0.887706], [5.231481, 7.504619, 1.430295], [5.226632, 5.114551, 2.487756], [3.482557, 5.928296, 4.115076], [3.478101, 3.60828, 3.559232], [1.731929, 4.292895, 12.931683], [3.295438, 5.866196, 11.789811], [5.217119, 7.519097, 10.987527], [5.215674, 5.10678, 10.454646], [3.455992, 6.69582, 9.548999], [3.504513, 4.350318, 8.831203], [5.217932, 5.91133, 8.08071], [3.479784, 7.479385, 7.251742], [3.484306, 5.141894, 6.496506], [5.220094, 6.68452, 5.769607], [5.221113, 4.387994, 4.946178], [5.205999, 1.919629, 14.017542], [6.958355, 3.482913, 14.587619], [5.205585, 5.040707, 15.396188], [5.204607, 2.739753, 16.247287], [6.918123, 4.276164, 16.953085], [3.466168, 1.987911, 17.788545], [5.231094, 2.035984, 0.858842], [6.961548, 3.589625, 1.391826], [6.971772, 1.237525, 2.482058], [5.222381, 2.045722, 4.096438], [5.221529, 7.489878, 3.582374], [3.45145, 8.209675, 12.905293], [5.215419, 1.965022, 11.813089], [6.965847, 3.54335, 11.224899], [6.968851, 1.238415, 10.361999], [5.216779, 2.808692, 9.591717], [5.217828, 8.271519, 8.75022], [6.954943, 2.029412, 8.049912], [5.218784, 3.586779, 7.266062], [5.219735, 1.266023, 6.455169], [6.961603, 2.803626, 5.755528], [6.965668, 0.504715, 4.943177], [7.063421, 5.819737, 14.059231], [1.727726, 7.425121, 14.627378], [6.955242, 8.95306, 15.458948], [6.961998, 6.637231, 16.297751], [1.725328, 8.176766, 16.978881], [5.20319, 5.873498, 17.769982], [6.966828, 5.929175, 0.887554], [1.752978, 7.491632, 1.39722], [1.748047, 5.11343, 2.488207], [6.961803, 5.928405, 4.11511], [6.965626, 3.608365, 3.559261], [5.210213, 4.140084, 12.925696], [7.131816, 5.868969, 11.790215], [1.736814, 7.498272, 11.153031], [1.736614, 5.057798, 10.288517], [6.978273, 6.695928, 9.548083], [6.929868, 4.350047, 8.830822], [1.739809, 5.905719, 8.043382], [6.958301, 7.479464, 7.251478], [6.954793, 5.141907, 6.496466], [1.741784, 6.686285, 5.756828], [1.742742, 4.391219, 4.953178], [5.210615, 6.454356, 12.870078]]}}, {"cell": "clean Σ9(221) tilt boundary", "dft_version": "0.2.0", "k_mesh": [5, 5, 2], "energy_eV": -561138.5082560682, "stress_GPa": [[1.4584, -0.0, 0.0], [-0.0, -0.1694, -0.0], [0.0, -0.0, -0.5328]], "total_site_moment_bohr_magnetons": 76.3, "start_made_by": "relaxation in the learned potential PET-OMat", "start_angstrom": {"symbols": ["Ni", "Ni", "Ni", "Ni", "Ni", "Ni", "Ni", "Ni", "Ni", "Ni", "Ni", "Ni", "Ni", "Ni", "Ni", "Ni", "Ni", "Ni", "Ni", "Ni", "Ni", "Ni", "Ni", "Ni", "Ni", "Ni", "Ni", "Ni", "Ni", "Ni", "Ni", "Ni", "Ni", "Ni", "Ni", "Ni", "Ni", "Ni", "Ni", "Ni", "Ni", "Ni", "Ni", "Ni", "Ni", "Ni", "Ni", "Ni", "Ni", "Ni", "Ni", "Ni", "Ni", "Ni", "Ni", "Ni", "Ni", "Ni", "Ni", "Ni", "Ni", "Ni", "Ni", "Ni", "Ni", "Ni", "Ni", "Ni", "Ni", "Ni", "Ni", "Ni", "Ni", "Ni", "Ni", "Ni", "Ni", "Ni", "Ni", "Ni", "Ni", "Ni", "Ni", "Ni", "Ni", "Ni", "Ni", "Ni", "Ni", "Ni", "Ni", "Ni", "Ni", "Ni", "Ni", "Ni"], "cell": [[7.378801, -0.0, -0.0], [0.0, 7.378801, -0.0], [0.0, 0.0, 19.057389]], "positions": [[3.07473, 4.954453, 14.376013], [4.304531, 1.265053, 15.427289], [3.07473, 3.251976, 15.909833], [4.304531, 5.379614, 16.408877], [3.07473, 7.372618, 17.054974], [4.304531, 2.057032, 17.678856], [3.07473, 4.133414, 18.191449], [4.304531, 6.157367, 18.790021], [0.61513, 0.814702, 0.331964], [1.84493, 2.904012, 0.885254], [0.61513, 4.940148, 1.484586], [1.84493, 6.964101, 2.083158], [0.61513, 1.661682, 2.595752], [1.84493, 3.724896, 3.219634], [0.61513, 5.717901, 3.86573], [1.84493, 0.466738, 4.364774], [1.84493, 6.941376, 13.893469], [3.07473, 1.690213, 13.394425], [1.84493, 3.683218, 12.748328], [3.07473, 5.746432, 12.124446], [1.84493, 0.444014, 11.611853], [3.07473, 2.467966, 11.013281], [1.84493, 4.504102, 10.413949], [3.07473, 6.593412, 9.860659], [1.84493, 1.250748, 9.261327], [3.07473, 3.2747, 8.662755], [1.84493, 5.351082, 8.150161], [3.07473, 0.035496, 7.526279], [1.84493, 2.0285, 6.880183], [3.07473, 4.156139, 6.381139], [1.84493, 6.143061, 5.898594], [3.07473, 2.453661, 4.847318], [5.534331, 4.954453, 14.376013], [6.764131, 1.265053, 15.427289], [5.534331, 3.251976, 15.909833], [6.764131, 5.379614, 16.408877], [5.534331, 7.372618, 17.054974], [6.764131, 2.057032, 17.678856], [5.534331, 4.133414, 18.191449], [6.764131, 6.157367, 18.790021], [3.07473, 0.814702, 0.331964], [4.304531, 2.904012, 0.885254], [3.07473, 4.940148, 1.484586], [4.304531, 6.964101, 2.083158], [3.07473, 1.661682, 2.595752], [4.304531, 3.724896, 3.219634], [3.07473, 5.717901, 3.86573], [4.304531, 0.466738, 4.364774], [4.304531, 6.941376, 13.893469], [5.534331, 1.690213, 13.394425], [4.304531, 3.683218, 12.748328], [5.534331, 5.746432, 12.124446], [4.304531, 0.444014, 11.611853], [5.534331, 2.467966, 11.013281], [4.304531, 4.504102, 10.413949], [5.534331, 6.593412, 9.860659], [4.304531, 1.250748, 9.261327], [5.534331, 3.2747, 8.662755], [4.304531, 5.351082, 8.150161], [5.534331, 0.035496, 7.526279], [4.304531, 2.0285, 6.880183], [5.534331, 4.156139, 6.381139], [4.304531, 6.143061, 5.898594], [5.534331, 2.453661, 4.847318], [0.61513, 4.954453, 14.376013], [1.84493, 1.265053, 15.427289], [0.61513, 3.251976, 15.909833], [1.84493, 5.379614, 16.408877], [0.61513, 7.372618, 17.054974], [1.84493, 2.057032, 17.678856], [0.61513, 4.133414, 18.191449], [1.84493, 6.157367, 18.790021], [5.534331, 0.814702, 0.331964], [6.764131, 2.904012, 0.885254], [5.534331, 4.940148, 1.484586], [6.764131, 6.964101, 2.083158], [5.534331, 1.661682, 2.595752], [6.764131, 3.724896, 3.219634], [5.534331, 5.717901, 3.86573], [6.764131, 0.466738, 4.364774], [6.764131, 6.941376, 13.893469], [0.61513, 1.690213, 13.394425], [6.764131, 3.683218, 12.748328], [0.61513, 5.746432, 12.124446], [6.764131, 0.444014, 11.611853], [0.61513, 2.467966, 11.013281], [6.764131, 4.504102, 10.413949], [0.61513, 6.593412, 9.860659], [6.764131, 1.250748, 9.261327], [0.61513, 3.2747, 8.662755], [6.764131, 5.351082, 8.150161], [0.61513, 0.035496, 7.526279], [6.764131, 2.0285, 6.880183], [0.61513, 4.156139, 6.381139], [6.764131, 6.143061, 5.898594], [0.61513, 2.453661, 4.847318]]}, "relaxed_by_dft_angstrom": {"symbols": ["Ni", "Ni", "Ni", "Ni", "Ni", "Ni", "Ni", "Ni", "Ni", "Ni", "Ni", "Ni", "Ni", "Ni", "Ni", "Ni", "Ni", "Ni", "Ni", "Ni", "Ni", "Ni", "Ni", "Ni", "Ni", "Ni", "Ni", "Ni", "Ni", "Ni", "Ni", "Ni", "Ni", "Ni", "Ni", "Ni", "Ni", "Ni", "Ni", "Ni", "Ni", "Ni", "Ni", "Ni", "Ni", "Ni", "Ni", "Ni", "Ni", "Ni", "Ni", "Ni", "Ni", "Ni", "Ni", "Ni", "Ni", "Ni", "Ni", "Ni", "Ni", "Ni", "Ni", "Ni", "Ni", "Ni", "Ni", "Ni", "Ni", "Ni", "Ni", "Ni", "Ni", "Ni", "Ni", "Ni", "Ni", "Ni", "Ni", "Ni", "Ni", "Ni", "Ni", "Ni", "Ni", "Ni", "Ni", "Ni", "Ni", "Ni", "Ni", "Ni", "Ni", "Ni", "Ni", "Ni"], "cell": [[7.378801, 0.0, 0.0], [0.0, 7.378801, 0.0], [0.0, 0.0, 19.057389]], "positions": [[3.07473, 4.957067, 14.374823], [4.304531, 1.267666, 15.428479], [3.07473, 3.258985, 15.918489], [4.304531, 5.375549, 16.419784], [3.07473, 7.376169, 17.06123], [4.304531, 2.056796, 17.678115], [3.07473, 4.130511, 18.196071], [4.304531, 6.160526, 18.795124], [0.61513, 0.817953, 0.330651], [1.84493, 2.90076, 0.886568], [0.61513, 4.936989, 1.479484], [1.84493, 6.967003, 2.078536], [0.61513, 1.661918, 2.596492], [1.84493, 3.721346, 3.213377], [0.61513, 5.721965, 3.854824], [1.84493, 0.459728, 4.356119], [1.84493, 6.948386, 13.884813], [3.07473, 1.686149, 13.383518], [1.84493, 3.686769, 12.742072], [3.07473, 5.746197, 12.125187], [1.84493, 0.441111, 11.607231], [3.07473, 2.471125, 11.008178], [1.84493, 4.507354, 10.415262], [3.07473, 6.590161, 9.859345], [1.84493, 1.247589, 9.266429], [3.07473, 3.277603, 8.667377], [1.84493, 5.351318, 8.149421], [3.07473, 0.031945, 7.532536], [1.84493, 2.032565, 6.891089], [3.07473, 4.149129, 6.389794], [1.84493, 6.140448, 5.899784], [3.07473, 2.451047, 4.846129], [5.534331, 4.957067, 14.374823], [6.764131, 1.267666, 15.428479], [5.534331, 3.258985, 15.918489], [6.764131, 5.375549, 16.419784], [5.534331, 7.376169, 17.06123], [6.764131, 2.056796, 17.678115], [5.534331, 4.130511, 18.196071], [6.764131, 6.160526, 18.795124], [3.07473, 0.817953, 0.330651], [4.304531, 2.90076, 0.886568], [3.07473, 4.936989, 1.479484], [4.304531, 6.967003, 2.078536], [3.07473, 1.661918, 2.596492], [4.304531, 3.721346, 3.213377], [3.07473, 5.721965, 3.854824], [4.304531, 0.459728, 4.356119], [4.304531, 6.948386, 13.884813], [5.534331, 1.686149, 13.383518], [4.304531, 3.686769, 12.742072], [5.534331, 5.746197, 12.125187], [4.304531, 0.441111, 11.607231], [5.534331, 2.471125, 11.008178], [4.304531, 4.507354, 10.415262], [5.534331, 6.590161, 9.859345], [4.304531, 1.247589, 9.266429], [5.534331, 3.277603, 8.667377], [4.304531, 5.351318, 8.149421], [5.534331, 0.031945, 7.532536], [4.304531, 2.032565, 6.891089], [5.534331, 4.149129, 6.389794], [4.304531, 6.140448, 5.899784], [5.534331, 2.451047, 4.846129], [0.61513, 4.957067, 14.374823], [1.84493, 1.267666, 15.428479], [0.61513, 3.258985, 15.918489], [1.84493, 5.375549, 16.419784], [0.61513, 7.376169, 17.06123], [1.84493, 2.056796, 17.678115], [0.61513, 4.130511, 18.196071], [1.84493, 6.160526, 18.795124], [5.534331, 0.817953, 0.330651], [6.764131, 2.90076, 0.886568], [5.534331, 4.936989, 1.479484], [6.764131, 6.967003, 2.078536], [5.534331, 1.661918, 2.596492], [6.764131, 3.721346, 3.213377], [5.534331, 5.721965, 3.854824], [6.764131, 0.459728, 4.356119], [6.764131, 6.948386, 13.884813], [0.61513, 1.686149, 13.383518], [6.764131, 3.686769, 12.742072], [0.61513, 5.746197, 12.125187], [6.764131, 0.441111, 11.607231], [0.61513, 2.471125, 11.008178], [6.764131, 4.507354, 10.415262], [0.61513, 6.590161, 9.859345], [6.764131, 1.247589, 9.266429], [0.61513, 3.277603, 8.667377], [6.764131, 5.351318, 8.149421], [0.61513, 0.031945, 7.532536], [6.764131, 2.032565, 6.891089], [0.61513, 4.149129, 6.389794], [6.764131, 6.140448, 5.899784], [0.61513, 2.451047, 4.846129]]}}, {"cell": "Σ9(221) tilt boundary with one Cr", "site": "in place of one Ni, 0.3 Å from site 2, with like sites only 2.46 Å apart, 11 neighbours at 2.30–2.74 Å and the next at 3.17, +2.6 µB", "energy_from_the_grain_eV": -0.128, "dft_version": "0.2.0", "k_mesh": [5, 5, 2], "energy_eV": -558675.7712512879, "stress_GPa": [[0.9966, -0.0, -0.0], [-0.0, -0.7785, 0.1428], [-0.0, 0.1428, -0.8239]], "total_site_moment_bohr_magnetons": 77.49, "start_made_by": "relaxation in the learned potential PET-OMat", "start_angstrom": {"symbols": ["Ni", "Ni", "Ni", "Ni", "Ni", "Ni", "Ni", "Ni", "Ni", "Ni", "Ni", "Ni", "Ni", "Ni", "Ni", "Ni", "Ni", "Ni", "Ni", "Ni", "Ni", "Ni", "Ni", "Ni", "Ni", "Ni", "Ni", "Ni", "Ni", "Ni", "Ni", "Ni", "Ni", "Ni", "Ni", "Ni", "Ni", "Ni", "Ni", "Ni", "Ni", "Ni", "Ni", "Ni", "Ni", "Ni", "Ni", "Ni", "Ni", "Ni", "Ni", "Ni", "Ni", "Ni", "Ni", "Ni", "Ni", "Ni", "Ni", "Ni", "Ni", "Ni", "Ni", "Ni", "Ni", "Ni", "Cr", "Ni", "Ni", "Ni", "Ni", "Ni", "Ni", "Ni", "Ni", "Ni", "Ni", "Ni", "Ni", "Ni", "Ni", "Ni", "Ni", "Ni", "Ni", "Ni", "Ni", "Ni", "Ni", "Ni", "Ni", "Ni", "Ni", "Ni", "Ni", "Ni"], "cell": [[7.378801, 0.0, 0.0], [0.0, 7.378801, 0.0], [0.0, 0.0, 19.057389]], "positions": [[3.073124, 4.961287, 14.380946], [4.305475, 1.264143, 15.445792], [3.066261, 3.260452, 15.921062], [4.305475, 5.387502, 16.424712], [3.083549, 7.386455, 17.094004], [4.305475, 2.068258, 17.689947], [3.077187, 4.13674, 18.198503], [4.305475, 6.160033, 18.811311], [0.616074, 0.823758, 0.334031], [1.844355, 2.90742, 0.884537], [0.616074, 4.940197, 1.489364], [1.844645, 6.970655, 2.085541], [0.616074, 1.667704, 2.598246], [1.845497, 3.72425, 3.217732], [0.616074, 5.724424, 3.863683], [1.845414, 0.464942, 4.361299], [1.847861, 6.955215, 13.860315], [3.079017, 1.694195, 13.394236], [1.84379, 3.689278, 12.757235], [3.076507, 5.747926, 12.12769], [1.845722, 0.449289, 11.608014], [3.075342, 2.477486, 11.01637], [1.84679, 4.509389, 10.419643], [3.076119, 6.594743, 9.864173], [1.845987, 1.254396, 9.272291], [3.075996, 3.281874, 8.672043], [1.846111, 5.355642, 8.153903], [3.075664, 0.03759, 7.538794], [1.845626, 2.037522, 6.896323], [3.075927, 4.154246, 6.395244], [1.845661, 6.146302, 5.906315], [3.075206, 2.456255, 4.852735], [5.537826, 4.961287, 14.380946], [6.749426, 1.235058, 15.439214], [5.544688, 3.260452, 15.921062], [6.763777, 5.382206, 16.425891], [5.5274, 7.386455, 17.094004], [6.772365, 2.072026, 17.671283], [5.533762, 4.13674, 18.198503], [6.766348, 6.160109, 18.805607], [3.077359, 0.820609, 0.34587], [4.305475, 2.906205, 0.893888], [3.074391, 4.938981, 1.487515], [4.305475, 6.967477, 2.094322], [3.075045, 1.66765, 2.602848], [4.305475, 3.725381, 3.220865], [3.075211, 5.725696, 3.862821], [4.305475, 0.466047, 4.365471], [4.305475, 6.950348, 13.893534], [5.531932, 1.694195, 13.394236], [4.305475, 3.692702, 12.748451], [5.534443, 5.747926, 12.12769], [4.305475, 0.446576, 11.616774], [5.535607, 2.477486, 11.01637], [4.305475, 4.510784, 10.419867], [5.53483, 6.594743, 9.864173], [4.305475, 1.253218, 9.274682], [5.534954, 3.281874, 8.672043], [4.305475, 5.356377, 8.155385], [5.535286, 0.03759, 7.538794], [4.305475, 2.036824, 6.896931], [5.535022, 4.154246, 6.395244], [4.305475, 6.145674, 5.907097], [5.535744, 2.456255, 4.852735], [0.616074, 4.982776, 14.379275], [1.861523, 1.235058, 15.439214], [0.616074, 3.226332, 15.819191], [1.847172, 5.382206, 16.425891], [0.616074, 7.3761, 17.077255], [1.838584, 2.072026, 17.671283], [0.616074, 4.13197, 18.163272], [1.844601, 6.160109, 18.805607], [5.53359, 0.820609, 0.34587], [6.766595, 2.90742, 0.884537], [5.536559, 4.938981, 1.487515], [6.766304, 6.970655, 2.085541], [5.535905, 1.66765, 2.602848], [6.765452, 3.72425, 3.217732], [5.535739, 5.725696, 3.862821], [6.765535, 0.464942, 4.361299], [6.763088, 6.955215, 13.860315], [0.616074, 1.691325, 13.406012], [6.767159, 3.689278, 12.757235], [0.616074, 5.746914, 12.114573], [6.765227, 0.449289, 11.608014], [0.616074, 2.477289, 11.018339], [6.76416, 4.509389, 10.419643], [0.616074, 6.596145, 9.8592], [6.764962, 1.254396, 9.272291], [0.616074, 3.282517, 8.672889], [6.764839, 5.355642, 8.153903], [0.616074, 0.037812, 7.538178], [6.765323, 2.037522, 6.896323], [0.616074, 4.153561, 6.394416], [6.765288, 6.146302, 5.906315], [0.616074, 2.455402, 4.850818]]}, "relaxed_by_dft_angstrom": {"symbols": ["Ni", "Ni", "Ni", "Ni", "Ni", "Ni", "Ni", "Ni", "Ni", "Ni", "Ni", "Ni", "Ni", "Ni", "Ni", "Ni", "Ni", "Ni", "Ni", "Ni", "Ni", "Ni", "Ni", "Ni", "Ni", "Ni", "Ni", "Ni", "Ni", "Ni", "Ni", "Ni", "Ni", "Ni", "Ni", "Ni", "Ni", "Ni", "Ni", "Ni", "Ni", "Ni", "Ni", "Ni", "Ni", "Ni", "Ni", "Ni", "Ni", "Ni", "Ni", "Ni", "Ni", "Ni", "Ni", "Ni", "Ni", "Ni", "Ni", "Ni", "Ni", "Ni", "Ni", "Ni", "Ni", "Ni", "Cr", "Ni", "Ni", "Ni", "Ni", "Ni", "Ni", "Ni", "Ni", "Ni", "Ni", "Ni", "Ni", "Ni", "Ni", "Ni", "Ni", "Ni", "Ni", "Ni", "Ni", "Ni", "Ni", "Ni", "Ni", "Ni", "Ni", "Ni", "Ni", "Ni"], "cell": [[7.378801, 0.0, 0.0], [0.0, 7.378801, 0.0], [0.0, 0.0, 19.057389]], "positions": [[3.060801, 4.97165, 14.398354], [4.305475, 1.236423, 15.456804], [3.095036, 3.240349, 15.931109], [4.305475, 5.370404, 16.436598], [3.088875, 7.374832, 17.111843], [4.305475, 2.053996, 17.699124], [3.073407, 4.125095, 18.201293], [4.305475, 6.146135, 18.822116], [0.616074, 0.818787, 0.331661], [1.842026, 2.899985, 0.885649], [0.616074, 4.935709, 1.498001], [1.843847, 6.965105, 2.090879], [0.616074, 1.661328, 2.59799], [1.846042, 3.71728, 3.221828], [0.616074, 5.716656, 3.866118], [1.844877, 0.463019, 4.361963], [1.861768, 6.981917, 13.810142], [3.079677, 1.713425, 13.406769], [1.830816, 3.701914, 12.781283], [3.079684, 5.748953, 12.121199], [1.850308, 0.461374, 11.586126], [3.073961, 2.491012, 11.026361], [1.846285, 4.514438, 10.418684], [3.078117, 6.600915, 9.860109], [1.84659, 1.264857, 9.26788], [3.076366, 3.287788, 8.671825], [1.846986, 5.359344, 8.150771], [3.076147, 0.043902, 7.540405], [1.845926, 2.044927, 6.897227], [3.076081, 4.157255, 6.391417], [1.846746, 6.14985, 5.907068], [3.075713, 2.450961, 4.856815], [5.550149, 4.97165, 14.398354], [6.73045, 1.173495, 15.442159], [5.515914, 3.240349, 15.931109], [6.759942, 5.385196, 16.43548], [5.522075, 7.374832, 17.111843], [6.772007, 2.063513, 17.670815], [5.537543, 4.125095, 18.201293], [6.766072, 6.149011, 18.812697], [3.077125, 0.811045, 0.353258], [4.305475, 2.898927, 0.897711], [3.07271, 4.930643, 1.495104], [4.305475, 6.963286, 2.096225], [3.074522, 1.66346, 2.606276], [4.305475, 3.719464, 3.226613], [3.076138, 5.719768, 3.868257], [4.305475, 0.462649, 4.364636], [4.305475, 6.948224, 13.886104], [5.531272, 1.713425, 13.406769], [4.305475, 3.709274, 12.757536], [5.531265, 5.748953, 12.121199], [4.305475, 0.457711, 11.622416], [5.536988, 2.491012, 11.026361], [4.305475, 4.514397, 10.418608], [5.532832, 6.600915, 9.860109], [4.305475, 1.262623, 9.28064], [5.534584, 3.287788, 8.671825], [4.305475, 5.359153, 8.153792], [5.534803, 0.043902, 7.540405], [4.305475, 2.042238, 6.90109], [5.534868, 4.157255, 6.391417], [4.305475, 6.150087, 5.910141], [5.535237, 2.450961, 4.856815], [0.616074, 5.103599, 14.360189], [1.880499, 1.173495, 15.442159], [0.616074, 3.21232, 15.670857], [1.851007, 5.385196, 16.43548], [0.616074, 7.370198, 17.088856], [1.838942, 2.063513, 17.670815], [0.616074, 4.124885, 18.169956], [1.844878, 6.149011, 18.812697], [5.533825, 0.811045, 0.353258], [6.768924, 2.899985, 0.885649], [5.53824, 4.930643, 1.495104], [6.767102, 6.965105, 2.090879], [5.536427, 1.66346, 2.606276], [6.764908, 3.71728, 3.221828], [5.534811, 5.719768, 3.868257], [6.766072, 0.463019, 4.361963], [6.749181, 6.981917, 13.810142], [0.616074, 1.676245, 13.398132], [6.780133, 3.701914, 12.781283], [0.616074, 5.763401, 12.089514], [6.760641, 0.461374, 11.586126], [0.616074, 2.487333, 11.021967], [6.764664, 4.514438, 10.418684], [0.616074, 6.603627, 9.845315], [6.764359, 1.264857, 9.26788], [0.616074, 3.289207, 8.671611], [6.763963, 5.359344, 8.150771], [0.616074, 0.044781, 7.53264], [6.765024, 2.044927, 6.897227], [0.616074, 4.157037, 6.389872], [6.764203, 6.14985, 5.907068], [0.616074, 2.450887, 4.852844]]}}, {"cell": "Σ9(221) tilt boundary with one Cr", "site": "in place of one Ni, 0.1 Å from site 6, with like sites only 2.45 Å apart, 12 neighbours at 2.46–2.54 Å and the next at 3.40, +2.6 µB", "energy_from_the_grain_eV": -0.088, "dft_version": "0.2.0", "k_mesh": [5, 5, 2], "energy_eV": -558675.7311460173, "stress_GPa": [[0.8878, -0.0, -0.0], [-0.0, -0.6257, 0.167], [-0.0, 0.167, -0.867]], "total_site_moment_bohr_magnetons": 77.45, "start_made_by": "relaxation in the learned potential PET-OMat", "start_angstrom": {"symbols": ["Ni", "Ni", "Ni", "Ni", "Ni", "Ni", "Ni", "Ni", "Ni", "Ni", "Ni", "Ni", "Ni", "Ni", "Ni", "Ni", "Ni", "Ni", "Ni", "Ni", "Ni", "Ni", "Ni", "Ni", "Ni", "Ni", "Ni", "Ni", "Ni", "Ni", "Ni", "Ni", "Ni", "Ni", "Ni", "Ni", "Ni", "Ni", "Ni", "Ni", "Ni", "Ni", "Ni", "Ni", "Ni", "Ni", "Ni", "Ni", "Ni", "Ni", "Ni", "Ni", "Cr", "Ni", "Ni", "Ni", "Ni", "Ni", "Ni", "Ni", "Ni", "Ni", "Ni", "Ni", "Ni", "Ni", "Ni", "Ni", "Ni", "Ni", "Ni", "Ni", "Ni", "Ni", "Ni", "Ni", "Ni", "Ni", "Ni", "Ni", "Ni", "Ni", "Ni", "Ni", "Ni", "Ni", "Ni", "Ni", "Ni", "Ni", "Ni", "Ni", "Ni", "Ni", "Ni", "Ni"], "cell": [[7.378801, 0.0, 0.0], [0.0, 7.378801, 0.0], [0.0, 0.0, 19.057389]], "positions": [[3.076061, 4.952506, 14.378544], [4.305475, 1.271895, 15.439401], [3.074412, 3.259526, 15.927262], [4.305475, 5.370063, 16.428807], [3.076937, 7.375001, 17.065566], [4.305475, 2.058025, 17.685715], [3.075001, 4.131225, 18.203901], [4.305475, 6.161381, 18.801083], [0.616074, 0.818798, 0.336403], [1.845658, 2.902335, 0.891166], [0.616074, 4.938772, 1.483664], [1.845923, 6.968428, 2.083727], [0.616074, 1.664192, 2.60037], [1.845445, 3.724147, 3.217228], [0.616074, 5.724562, 3.859887], [1.84613, 0.46292, 4.359107], [1.848575, 6.950591, 13.89127], [3.076621, 1.701113, 13.387821], [1.837667, 3.686964, 12.744392], [3.078815, 5.752696, 12.127892], [1.86148, 0.448374, 11.614943], [3.078722, 2.473512, 11.014721], [1.841032, 4.524386, 10.416212], [3.08053, 6.603424, 9.869965], [1.844284, 1.255958, 9.270253], [3.075456, 3.285837, 8.671171], [1.841501, 5.353921, 8.147163], [3.076102, 0.038102, 7.539301], [1.847091, 2.037818, 6.896798], [3.076282, 4.154529, 6.39298], [1.846247, 6.146538, 5.904347], [3.073951, 2.456308, 4.848668], [5.534888, 4.952506, 14.378544], [6.765965, 1.264792, 15.437092], [5.536537, 3.259526, 15.927262], [6.764616, 5.376595, 16.423089], [5.534013, 7.375001, 17.065566], [6.765706, 2.056894, 17.683468], [5.535948, 4.131225, 18.203901], [6.764822, 6.161337, 18.800332], [3.075639, 0.819008, 0.335968], [4.305475, 2.902522, 0.892824], [3.075565, 4.939206, 1.485019], [4.305475, 6.969127, 2.084687], [3.075544, 1.66432, 2.600618], [4.305475, 3.724224, 3.217208], [3.076124, 5.724461, 3.86119], [4.305475, 0.465119, 4.362136], [4.305475, 6.956982, 13.888225], [5.534329, 1.701113, 13.387821], [4.305475, 3.693867, 12.7417], [5.532135, 5.752696, 12.127892], [4.305475, 0.451439, 11.634291], [5.532227, 2.473512, 11.014721], [4.305475, 4.513959, 10.416471], [5.530419, 6.603424, 9.869965], [4.305475, 1.256273, 9.278197], [5.535494, 3.285837, 8.671171], [4.305475, 5.358685, 8.154904], [5.534847, 0.038102, 7.539301], [4.305475, 2.039641, 6.88631], [5.534668, 4.154529, 6.39298], [4.305475, 6.147247, 5.906393], [5.536998, 2.456308, 4.848668], [0.616074, 4.959976, 14.377413], [1.844985, 1.264792, 15.437092], [0.616074, 3.258835, 15.919684], [1.846334, 5.376595, 16.423089], [0.616074, 7.373918, 17.069527], [1.845244, 2.056894, 17.683468], [0.616074, 4.13138, 18.199417], [1.846127, 6.161337, 18.800332], [5.53531, 0.819008, 0.335968], [6.765291, 2.902335, 0.891166], [5.535385, 4.939206, 1.485019], [6.765027, 6.968428, 2.083727], [5.535405, 1.66432, 2.600618], [6.765505, 3.724147, 3.217228], [5.534825, 5.724461, 3.86119], [6.76482, 0.46292, 4.359107], [6.762374, 6.950591, 13.89127], [0.616074, 1.681946, 13.389464], [6.773282, 3.686964, 12.744392], [0.616074, 5.754698, 12.128735], [6.749469, 0.448374, 11.614943], [0.616074, 2.478107, 11.009881], [6.769918, 4.524386, 10.416212], [0.616074, 6.605187, 9.860735], [6.766666, 1.255958, 9.270253], [0.616074, 3.286011, 8.671442], [6.769448, 5.353921, 8.147163], [0.616074, 0.038123, 7.535828], [6.763859, 2.037818, 6.896798], [0.616074, 4.150976, 6.384722], [6.764702, 6.146538, 5.904347], [0.616074, 2.452061, 4.849888]]}, "relaxed_by_dft_angstrom": {"symbols": ["Ni", "Ni", "Ni", "Ni", "Ni", "Ni", "Ni", "Ni", "Ni", "Ni", "Ni", "Ni", "Ni", "Ni", "Ni", "Ni", "Ni", "Ni", "Ni", "Ni", "Ni", "Ni", "Ni", "Ni", "Ni", "Ni", "Ni", "Ni", "Ni", "Ni", "Ni", "Ni", "Ni", "Ni", "Ni", "Ni", "Ni", "Ni", "Ni", "Ni", "Ni", "Ni", "Ni", "Ni", "Ni", "Ni", "Ni", "Ni", "Ni", "Ni", "Ni", "Ni", "Cr", "Ni", "Ni", "Ni", "Ni", "Ni", "Ni", "Ni", "Ni", "Ni", "Ni", "Ni", "Ni", "Ni", "Ni", "Ni", "Ni", "Ni", "Ni", "Ni", "Ni", "Ni", "Ni", "Ni", "Ni", "Ni", "Ni", "Ni", "Ni", "Ni", "Ni", "Ni", "Ni", "Ni", "Ni", "Ni", "Ni", "Ni", "Ni", "Ni", "Ni", "Ni", "Ni", "Ni"], "cell": [[7.378801, 0.0, 0.0], [0.0, 7.378801, 0.0], [0.0, 0.0, 19.057389]], "positions": [[3.072778, 4.940291, 14.376513], [4.305475, 1.272005, 15.448295], [3.072407, 3.24969, 15.925746], [4.305475, 5.365327, 16.423157], [3.077545, 7.367943, 17.071831], [4.305475, 2.0565, 17.688857], [3.074988, 4.129236, 18.20238], [4.305475, 6.155726, 18.802993], [0.616074, 0.81634, 0.33804], [1.845684, 2.901463, 0.89099], [0.616074, 4.936499, 1.485271], [1.846356, 6.966941, 2.08442], [0.616074, 1.664058, 2.599705], [1.845653, 3.722765, 3.218285], [0.616074, 5.723739, 3.857615], [1.845289, 0.464092, 4.357112], [1.85462, 6.950465, 13.880135], [3.063427, 1.731522, 13.429506], [1.829027, 3.687124, 12.740073], [3.066668, 5.736968, 12.130331], [1.841242, 0.458496, 11.614997], [3.066155, 2.503588, 11.004847], [1.83578, 4.536835, 10.412507], [3.070357, 6.597708, 9.851766], [1.848295, 1.257711, 9.272693], [3.076143, 3.292528, 8.666987], [1.838125, 5.350343, 8.137182], [3.076851, 0.038012, 7.534694], [1.847856, 2.038508, 6.894825], [3.076193, 4.156743, 6.383266], [1.845211, 6.14811, 5.899238], [3.074642, 2.452858, 4.847081], [5.538172, 4.940291, 14.376513], [6.771257, 1.24704, 15.446265], [5.538543, 3.24969, 15.925746], [6.765156, 5.372482, 16.423036], [5.533405, 7.367943, 17.071831], [6.766047, 2.054037, 17.684218], [5.535961, 4.129236, 18.20238], [6.764568, 6.155896, 18.803888], [3.075688, 0.815909, 0.336196], [4.305475, 2.901492, 0.892505], [3.075529, 4.936554, 1.486769], [4.305475, 6.967498, 2.084427], [3.075597, 1.663311, 2.599349], [4.305475, 3.722905, 3.219093], [3.076173, 5.723199, 3.860576], [4.305475, 0.463345, 4.359348], [4.305475, 6.931419, 13.95048], [5.547522, 1.731522, 13.429506], [4.305475, 3.691738, 12.731406], [5.544282, 5.736968, 12.130331], [4.305475, 0.466464, 11.66308], [5.544795, 2.503588, 11.004847], [4.305475, 4.52505, 10.414187], [5.540593, 6.597708, 9.851766], [4.305475, 1.264029, 9.254801], [5.534807, 3.292528, 8.666987], [4.305475, 5.360051, 8.150762], [5.534099, 0.038012, 7.534694], [4.305475, 2.042789, 6.879722], [5.534757, 4.156743, 6.383266], [4.305475, 6.147322, 5.902615], [5.536307, 2.452858, 4.847081], [0.616074, 4.966381, 14.376892], [1.839692, 1.24704, 15.446265], [0.616074, 3.25222, 15.908872], [1.845793, 5.372482, 16.423036], [0.616074, 7.366362, 17.079807], [1.844903, 2.054037, 17.684218], [0.616074, 4.127874, 18.196149], [1.846382, 6.155896, 18.803888], [5.535261, 0.815909, 0.336196], [6.765265, 2.901463, 0.89099], [5.53542, 4.936554, 1.486769], [6.764593, 6.966941, 2.08442], [5.535352, 1.663311, 2.599349], [6.765296, 3.722765, 3.218285], [5.534776, 5.723199, 3.860576], [6.765661, 0.464092, 4.357112], [6.75633, 6.950465, 13.880135], [0.616074, 1.698513, 13.399362], [6.781922, 3.687124, 12.740073], [0.616074, 5.761623, 12.126434], [6.769708, 0.458496, 11.614997], [0.616074, 2.482292, 11.005823], [6.77517, 4.536835, 10.412507], [0.616074, 6.607626, 9.859711], [6.762654, 1.257711, 9.272693], [0.616074, 3.285008, 8.669604], [6.772824, 5.350343, 8.137182], [0.616074, 0.038638, 7.536292], [6.763093, 2.038508, 6.894825], [0.616074, 4.152891, 6.386603], [6.765738, 6.14811, 5.899238], [0.616074, 2.453079, 4.850448]]}}, {"cell": "Σ9(221) tilt boundary with one Cr", "site": "in place of one Ni, 0.0 Å from site 5, with like sites only 2.46 Å apart, 12 neighbours at 2.41–2.51 Å and the next at 3.41, +2.5 µB", "energy_from_the_grain_eV": 0.087, "dft_version": "0.2.0", "k_mesh": [5, 5, 2], "energy_eV": -558675.5554433577, "stress_GPa": [[0.8632, -0.0, -0.0], [-0.0, -0.7671, -0.1228], [-0.0, -0.1228, -0.8922]], "total_site_moment_bohr_magnetons": 77.45, "start_made_by": "relaxation in the learned potential PET-OMat", "start_angstrom": {"symbols": ["Ni", "Ni", "Ni", "Ni", "Ni", "Ni", "Ni", "Ni", "Ni", "Ni", "Ni", "Ni", "Ni", "Ni", "Ni", "Ni", "Ni", "Ni", "Ni", "Cr", "Ni", "Ni", "Ni", "Ni", "Ni", "Ni", "Ni", "Ni", "Ni", "Ni", "Ni", "Ni", "Ni", "Ni", "Ni", "Ni", "Ni", "Ni", "Ni", "Ni", "Ni", "Ni", "Ni", "Ni", "Ni", "Ni", "Ni", "Ni", "Ni", "Ni", "Ni", "Ni", "Ni", "Ni", "Ni", "Ni", "Ni", "Ni", "Ni", "Ni", "Ni", "Ni", "Ni", "Ni", "Ni", "Ni", "Ni", "Ni", "Ni", "Ni", "Ni", "Ni", "Ni", "Ni", "Ni", "Ni", "Ni", "Ni", "Ni", "Ni", "Ni", "Ni", "Ni", "Ni", "Ni", "Ni", "Ni", "Ni", "Ni", "Ni", "Ni", "Ni", "Ni", "Ni", "Ni", "Ni"], "cell": [[7.378801, 0.0, 0.0], [0.0, 7.378801, 0.0], [0.0, 0.0, 19.057389]], "positions": [[3.075675, 4.958676, 14.388946], [4.300853, 1.287691, 15.433392], [3.075675, 3.267025, 15.934672], [4.307578, 5.384151, 16.424687], [3.075675, 7.384592, 17.062307], [4.305715, 2.064261, 17.687159], [3.075675, 4.140395, 18.203329], [4.30549, 6.170264, 18.798536], [0.616165, 0.825555, 0.335621], [1.845932, 2.908763, 0.892662], [0.615894, 4.946166, 1.48264], [1.845726, 6.975268, 2.083354], [0.616128, 1.668765, 2.601475], [1.846192, 3.729933, 3.216423], [0.615816, 5.730604, 3.856978], [1.845933, 0.465476, 4.364523], [1.830886, 6.943088, 13.905593], [3.075675, 1.679885, 13.387348], [1.849606, 3.68639, 12.738691], [3.075675, 5.762837, 12.155799], [1.847999, 0.437483, 11.618499], [3.075675, 2.466925, 11.009108], [1.853224, 4.514402, 10.42987], [3.075675, 6.589611, 9.877925], [1.845945, 1.248284, 9.268643], [3.075675, 3.279155, 8.674309], [1.846328, 5.352716, 8.155347], [3.075675, 0.034952, 7.525387], [1.84591, 2.033503, 6.894006], [3.075675, 4.149527, 6.399248], [1.845422, 6.137966, 5.902788], [3.075675, 2.458813, 4.849649], [5.534902, 4.944559, 14.374829], [6.765075, 1.270688, 15.430693], [5.536961, 3.264085, 15.930979], [6.765075, 5.38542, 16.419583], [5.534127, 7.385565, 17.062213], [6.765075, 2.062661, 17.684158], [5.535705, 4.139693, 18.201977], [6.765075, 6.1704, 18.797176], [3.075675, 0.825165, 0.336534], [4.305417, 2.908763, 0.892662], [3.075675, 4.946329, 1.483071], [4.305623, 6.975268, 2.083354], [3.075675, 1.668852, 2.602506], [4.305157, 3.729933, 3.216423], [3.075675, 5.730818, 3.857005], [4.305416, 0.465476, 4.364523], [4.320463, 6.943088, 13.905593], [5.541129, 1.674391, 13.385828], [4.301743, 3.68639, 12.738691], [5.518772, 5.747004, 12.130246], [4.30335, 0.437483, 11.618499], [5.539655, 2.479751, 11.005166], [4.298125, 4.514402, 10.42987], [5.536971, 6.591945, 9.863249], [4.305404, 1.248284, 9.268643], [5.539705, 3.273726, 8.664031], [4.305021, 5.352716, 8.155347], [5.533828, 0.030934, 7.536429], [4.305439, 2.033503, 6.894006], [5.53592, 4.149672, 6.397254], [4.305927, 6.137966, 5.902788], [5.533695, 2.459955, 4.847294], [0.616447, 4.944559, 14.374829], [1.850496, 1.287691, 15.433392], [0.614388, 3.264085, 15.930979], [1.843771, 5.384151, 16.424687], [0.617222, 7.385565, 17.062213], [1.845634, 2.064261, 17.687159], [0.615644, 4.139693, 18.201977], [1.845859, 6.170264, 18.798536], [5.535184, 0.825555, 0.335621], [6.765075, 2.908375, 0.891333], [5.535455, 4.946166, 1.48264], [6.765075, 6.975681, 2.08347], [5.535221, 1.668765, 2.601475], [6.765075, 3.729569, 3.215839], [5.535533, 5.730604, 3.856978], [6.765075, 0.467651, 4.365056], [6.765075, 6.937176, 13.890357], [0.61022, 1.674391, 13.385828], [6.765075, 3.682957, 12.739477], [0.632577, 5.747004, 12.130246], [6.765075, 0.442756, 11.60978], [0.611694, 2.479751, 11.005166], [6.765075, 4.516517, 10.415161], [0.614378, 6.591945, 9.863249], [6.765075, 1.248048, 9.269488], [0.611644, 3.273726, 8.664031], [6.765075, 5.352689, 8.153305], [0.617521, 0.030934, 7.536429], [6.765075, 2.02485, 6.882388], [0.615429, 4.149672, 6.397254], [6.765075, 6.14053, 5.902615], [0.617654, 2.459955, 4.847294]]}, "relaxed_by_dft_angstrom": {"symbols": ["Ni", "Ni", "Ni", "Ni", "Ni", "Ni", "Ni", "Ni", "Ni", "Ni", "Ni", "Ni", "Ni", "Ni", "Ni", "Ni", "Ni", "Ni", "Ni", "Cr", "Ni", "Ni", "Ni", "Ni", "Ni", "Ni", "Ni", "Ni", "Ni", "Ni", "Ni", "Ni", "Ni", "Ni", "Ni", "Ni", "Ni", "Ni", "Ni", "Ni", "Ni", "Ni", "Ni", "Ni", "Ni", "Ni", "Ni", "Ni", "Ni", "Ni", "Ni", "Ni", "Ni", "Ni", "Ni", "Ni", "Ni", "Ni", "Ni", "Ni", "Ni", "Ni", "Ni", "Ni", "Ni", "Ni", "Ni", "Ni", "Ni", "Ni", "Ni", "Ni", "Ni", "Ni", "Ni", "Ni", "Ni", "Ni", "Ni", "Ni", "Ni", "Ni", "Ni", "Ni", "Ni", "Ni", "Ni", "Ni", "Ni", "Ni", "Ni", "Ni", "Ni", "Ni", "Ni", "Ni"], "cell": [[7.378801, 0.0, 0.0], [0.0, 7.378801, 0.0], [0.0, 0.0, 19.057389]], "positions": [[3.075675, 4.941643, 14.409939], [4.301028, 1.29725, 15.437634], [3.075675, 3.26785, 15.956065], [4.309113, 5.391788, 16.42622], [3.075675, 7.392013, 17.064745], [4.307535, 2.067618, 17.691697], [3.075675, 4.14578, 18.208161], [4.305274, 6.173414, 18.799382], [0.615579, 0.826359, 0.337647], [1.845593, 2.912053, 0.894888], [0.615908, 4.94793, 1.483634], [1.845949, 6.975891, 2.084228], [0.615911, 1.669901, 2.600524], [1.845874, 3.731062, 3.218468], [0.615112, 5.730339, 3.858277], [1.846189, 0.466702, 4.361002], [1.823759, 6.9397, 13.939335], [3.075675, 1.65989, 13.386844], [1.839015, 3.655919, 12.747265], [3.075675, 5.754081, 12.143797], [1.835165, 0.459757, 11.61428], [3.075675, 2.472243, 11.009133], [1.838996, 4.495754, 10.405691], [3.075675, 6.599192, 9.849607], [1.846287, 1.250589, 9.268428], [3.075675, 3.277883, 8.663182], [1.847529, 5.352168, 8.149416], [3.075675, 0.042258, 7.512533], [1.845121, 2.033867, 6.887362], [3.075675, 4.153124, 6.389894], [1.844283, 6.143282, 5.900144], [3.075675, 2.457296, 4.84704], [5.532021, 4.941208, 14.370903], [6.765075, 1.280508, 15.440279], [5.537773, 3.270619, 15.936578], [6.765075, 5.392836, 16.412126], [5.534893, 7.39089, 17.06525], [6.765075, 2.066998, 17.691257], [5.536481, 4.144732, 18.202537], [6.765075, 6.172154, 18.797075], [3.075675, 0.827653, 0.338103], [4.305756, 2.912053, 0.894888], [3.075675, 4.948197, 1.485793], [4.3054, 6.975891, 2.084228], [3.075675, 1.670559, 2.600756], [4.305475, 3.731062, 3.218468], [3.075675, 5.730958, 3.857779], [4.30516, 0.466702, 4.361002], [4.327591, 6.9397, 13.939335], [5.546812, 1.658815, 13.390293], [4.312334, 3.655919, 12.747265], [5.540248, 5.741366, 12.132204], [4.316184, 0.459757, 11.61428], [5.546034, 2.482994, 11.001236], [4.312353, 4.495754, 10.405691], [5.533501, 6.588087, 9.868945], [4.305062, 1.250589, 9.268428], [5.54308, 3.268404, 8.648944], [4.30382, 5.352168, 8.149416], [5.53287, 0.030434, 7.539335], [4.306228, 2.033867, 6.887362], [5.536091, 4.153883, 6.386867], [4.307066, 6.143282, 5.900144], [5.535195, 2.457511, 4.845487], [0.619328, 4.941208, 14.370903], [1.850322, 1.29725, 15.437634], [0.613576, 3.270619, 15.936578], [1.842236, 5.391788, 16.42622], [0.616456, 7.39089, 17.06525], [1.843814, 2.067618, 17.691697], [0.614868, 4.144732, 18.202537], [1.846075, 6.173414, 18.799382], [5.535771, 0.826359, 0.337647], [6.765075, 2.911408, 0.893098], [5.535441, 4.94793, 1.483634], [6.765075, 6.975719, 2.084191], [5.535438, 1.669901, 2.600524], [6.765075, 3.730391, 3.216908], [5.536238, 5.730339, 3.858277], [6.765075, 0.466507, 4.361404], [6.765075, 6.93805, 13.900872], [0.604537, 1.658815, 13.390293], [6.765075, 3.673599, 12.738004], [0.611101, 5.741366, 12.132204], [6.765075, 0.439684, 11.611772], [0.605315, 2.482994, 11.001236], [6.765075, 4.508836, 10.412399], [0.617848, 6.588087, 9.868945], [6.765075, 1.242645, 9.268894], [0.608269, 3.268404, 8.648944], [6.765075, 5.352065, 8.153818], [0.618479, 0.030434, 7.539335], [6.765075, 2.025017, 6.880736], [0.615259, 4.153883, 6.386867], [6.765075, 6.145927, 5.903379], [0.616154, 2.457511, 4.845487]]}}, {"cell": "clean Σ5(100) twist boundary", "dft_version": "0.2.0", "k_mesh": [4, 4, 2], "energy_eV": -584519.1276178955, "stress_GPa": [[1.8382, 0.0, -0.0], [0.0, 1.8382, -0.0], [-0.0, -0.0, 0.2944]], "total_site_moment_bohr_magnetons": 81.76, "start_made_by": "relaxation in the learned potential PET-OMat", "start_angstrom": {"symbols": ["Ni", "Ni", "Ni", "Ni", "Ni", "Ni", "Ni", "Ni", "Ni", "Ni", "Ni", "Ni", "Ni", "Ni", "Ni", "Ni", "Ni", "Ni", "Ni", "Ni", "Ni", "Ni", "Ni", "Ni", "Ni", "Ni", "Ni", "Ni", "Ni", "Ni", "Ni", "Ni", "Ni", "Ni", "Ni", "Ni", "Ni", "Ni", "Ni", "Ni", "Ni", "Ni", "Ni", "Ni", "Ni", "Ni", "Ni", "Ni", "Ni", "Ni", "Ni", "Ni", "Ni", "Ni", "Ni", "Ni", "Ni", "Ni", "Ni", "Ni", "Ni", "Ni", "Ni", "Ni", "Ni", "Ni", "Ni", "Ni", "Ni", "Ni", "Ni", "Ni", "Ni", "Ni", "Ni", "Ni", "Ni", "Ni", "Ni", "Ni", "Ni", "Ni", "Ni", "Ni", "Ni", "Ni", "Ni", "Ni", "Ni", "Ni", "Ni", "Ni", "Ni", "Ni", "Ni", "Ni", "Ni", "Ni", "Ni", "Ni"], "cell": [[7.378801, -2.4596, 0.0], [2.4596, 7.378801, 0.0], [0.0, 0.0, 17.910358]], "positions": [[7.440753, 2.481685, 14.490384], [2.401467, 2.464454, 14.490384], [2.470125, 4.872627, 14.490384], [4.92111, 2.47307, 14.270208], [7.372094, 0.073512, 14.490384], [8.627154, 3.716359, 16.165516], [3.704799, 3.686226, 16.165516], [6.13742, 1.259913, 16.165516], [1.215066, 1.22978, 16.165516], [8.61051, 1.243269, 16.227133], [7.38071, -2.446131, 0.010575], [7.368825, 0.003515, 0.010575], [7.370756, 2.484954, 0.010575], [2.471463, 2.461185, 0.010575], [2.473394, 4.942624, 0.010575], [1.215066, 1.22978, 1.765991], [8.61051, 1.243269, 1.704374], [8.627154, 3.716359, 1.765991], [3.704799, 3.686226, 1.765991], [6.13742, 1.259913, 1.765991], [2.401467, 2.464454, 3.441123], [2.470125, 4.872627, 3.441123], [7.38071, -2.446131, 3.661299], [7.372094, 0.073512, 3.441123], [7.440753, 2.481685, 3.441123], [2.750388, 5.713415, 12.396301], [7.091832, -0.767276, 12.396301], [6.599965, 2.761948, 12.396301], [8.61051, 1.243269, 12.616478], [3.242254, 2.184191, 12.396301], [6.909568, 1.00253, 10.72117], [1.472448, 2.001927, 10.72117], [8.369771, 2.944212, 10.72117], [2.932652, 3.943609, 10.72117], [7.38071, -2.446131, 10.659552], [8.61051, 1.243269, 8.965753], [3.184296, 2.223574, 8.965753], [2.711005, 5.655456, 8.965753], [7.131214, -0.709317, 8.965753], [6.657924, 2.722565, 8.965753], [2.932652, 3.943609, 7.210337], [4.92111, 2.47307, 7.271954], [6.909568, 1.00253, 7.210337], [1.472448, 2.001927, 7.210337], [8.369771, 2.944212, 7.210337], [7.091832, -0.767276, 5.535205], [6.599965, 2.761948, 5.535205], [8.61051, 1.243269, 5.315029], [3.242254, 2.184191, 5.535205], [2.750388, 5.713415, 5.535205], [2.521552, 0.022085, 14.490384], [7.320667, 4.924054, 14.490384], [4.929725, -0.046574, 14.490384], [7.38071, -2.446131, 14.270208], [4.912494, 4.992713, 14.490384], [3.707953, 1.256759, 16.165516], [6.164399, -1.232974, 16.165516], [3.67782, 6.179113, 16.165516], [6.134266, 3.68938, 16.165516], [3.69131, -1.216331, 16.227133], [4.92111, 2.47307, 0.010575], [4.909225, 4.922716, 0.010575], [2.451556, 0.025354, 0.010575], [7.390664, 4.920785, 0.010575], [4.932995, 0.023423, 0.010575], [6.134266, 3.68938, 1.765991], [3.69131, -1.216331, 1.704374], [3.707953, 1.256759, 1.765991], [6.164399, -1.232974, 1.765991], [3.67782, 6.179113, 1.765991], [7.320667, 4.924054, 3.441123], [4.929725, -0.046574, 3.441123], [4.92111, 2.47307, 3.661299], [4.912494, 4.992713, 3.441123], [2.521552, 0.022085, 3.441123], [5.209988, 0.794214, 12.396301], [4.632232, 4.151925, 12.396301], [1.680764, 0.302347, 12.396301], [3.69131, -1.216331, 12.616478], [8.161455, 4.643792, 12.396301], [4.449968, 5.921731, 10.72117], [6.391649, 4.461528, 10.72117], [3.450571, 0.484611, 10.72117], [5.392252, -0.975592, 10.72117], [4.92111, 2.47307, 10.659552], [3.69131, -1.216331, 8.965753], [8.103496, 4.683174, 8.965753], [5.170605, 0.736255, 8.965753], [4.671614, 4.209884, 8.965753], [1.738723, 0.262965, 8.965753], [5.392252, -0.975592, 7.210337], [7.38071, -2.446131, 7.271954], [4.449968, 5.921731, 7.210337], [6.391649, 4.461528, 7.210337], [3.450571, 0.484611, 7.210337], [4.632232, 4.151925, 5.535205], [1.680764, 0.302347, 5.535205], [3.69131, -1.216331, 5.315029], [8.161455, 4.643792, 5.535205], [5.209988, 0.794214, 5.535205]]}, "relaxed_by_dft_angstrom": {"symbols": ["Ni", "Ni", "Ni", "Ni", "Ni", "Ni", "Ni", "Ni", "Ni", "Ni", "Ni", "Ni", "Ni", "Ni", "Ni", "Ni", "Ni", "Ni", "Ni", "Ni", "Ni", "Ni", "Ni", "Ni", "Ni", "Ni", "Ni", "Ni", "Ni", "Ni", "Ni", "Ni", "Ni", "Ni", "Ni", "Ni", "Ni", "Ni", "Ni", "Ni", "Ni", "Ni", "Ni", "Ni", "Ni", "Ni", "Ni", "Ni", "Ni", "Ni", "Ni", "Ni", "Ni", "Ni", "Ni", "Ni", "Ni", "Ni", "Ni", "Ni", "Ni", "Ni", "Ni", "Ni", "Ni", "Ni", "Ni", "Ni", "Ni", "Ni", "Ni", "Ni", "Ni", "Ni", "Ni", "Ni", "Ni", "Ni", "Ni", "Ni", "Ni", "Ni", "Ni", "Ni", "Ni", "Ni", "Ni", "Ni", "Ni", "Ni", "Ni", "Ni", "Ni", "Ni", "Ni", "Ni", "Ni", "Ni", "Ni", "Ni"], "cell": [[7.378801, -2.4596, 0.0], [2.4596, 7.378801, 0.0], [0.0, 0.0, 17.910358]], "positions": [[7.438631, 2.476388, 14.48722], [2.403589, 2.469751, 14.48722], [2.464828, 4.874749, 14.48722], [4.92111, 2.47307, 14.270593], [7.377391, 0.07139, 14.48722], [8.626785, 3.713868, 16.164908], [3.702307, 3.686595, 16.164908], [6.139912, 1.259544, 16.164908], [1.215434, 1.232271, 16.164908], [8.61051, 1.24327, 16.226609], [7.38071, -2.446131, 0.010574], [7.368129, 0.004478, 0.010574], [7.371718, 2.485651, 0.010574], [2.470501, 2.460488, 0.010574], [2.474091, 4.941661, 0.010574], [1.215434, 1.232271, 1.766598], [8.61051, 1.24327, 1.704898], [8.626785, 3.713868, 1.766598], [3.702307, 3.686595, 1.766598], [6.139912, 1.259544, 1.766598], [2.403589, 2.469751, 3.444287], [2.464828, 4.874749, 3.444287], [7.38071, -2.446131, 3.660914], [7.377391, 0.07139, 3.444287], [7.438631, 2.476388, 3.444287], [2.744877, 5.714895, 12.399466], [7.097343, -0.768756, 12.399466], [6.598485, 2.756437, 12.399466], [8.61051, 1.24327, 12.616093], [3.243735, 2.189702, 12.399466], [6.907353, 1.003731, 10.721777], [1.471248, 1.999712, 10.721777], [8.370971, 2.946427, 10.721777], [2.934866, 3.942408, 10.721777], [7.38071, -2.446131, 10.660077], [8.61051, 1.24327, 8.965753], [3.184647, 2.222439, 8.965753], [2.71214, 5.655807, 8.965753], [7.13008, -0.709668, 8.965753], [6.657572, 2.7237, 8.965753], [2.934866, 3.942408, 7.209729], [4.92111, 2.47307, 7.27143], [6.907353, 1.003731, 7.209729], [1.471248, 1.999712, 7.209729], [8.370971, 2.946427, 7.209729], [7.097343, -0.768756, 5.532041], [6.598485, 2.756437, 5.532041], [8.61051, 1.24327, 5.315414], [3.243735, 2.189702, 5.532041], [2.744877, 5.714895, 5.532041], [2.51943, 0.016788, 14.48722], [7.322789, 4.929351, 14.48722], [4.924429, -0.044452, 14.48722], [7.38071, -2.446131, 14.270593], [4.917791, 4.990591, 14.48722], [3.707585, 1.254267, 16.164908], [6.161908, -1.232606, 16.164908], [3.680312, 6.178745, 16.164908], [6.134635, 3.691872, 16.164908], [3.69131, -1.216331, 16.226609], [4.92111, 2.47307, 0.010574], [4.908528, 4.923678, 0.010574], [2.452518, 0.026051, 0.010574], [7.389702, 4.920088, 0.010574], [4.933691, 0.022461, 0.010574], [6.134635, 3.691872, 1.766598], [3.69131, -1.216331, 1.704898], [3.707585, 1.254267, 1.766598], [6.161908, -1.232606, 1.766598], [3.680312, 6.178745, 1.766598], [7.322789, 4.929351, 3.444287], [4.924429, -0.044452, 3.444287], [4.92111, 2.47307, 3.660914], [4.917791, 4.990591, 3.444287], [2.51943, 0.016788, 3.444287], [5.204477, 0.795695, 12.399466], [4.637742, 4.150444, 12.399466], [1.679284, 0.296837, 12.399466], [3.69131, -1.216331, 12.616093], [8.162935, 4.649302, 12.399466], [4.447753, 5.922931, 10.721777], [6.390448, 4.459313, 10.721777], [3.451771, 0.486826, 10.721777], [5.394467, -0.976792, 10.721777], [4.92111, 2.47307, 10.660077], [3.69131, -1.216331, 8.965753], [8.103848, 4.68204, 8.965753], [5.17174, 0.736607, 8.965753], [4.670479, 4.209532, 8.965753], [1.738372, 0.264099, 8.965753], [5.394467, -0.976792, 7.209729], [7.38071, -2.446131, 7.27143], [4.447753, 5.922931, 7.209729], [6.390448, 4.459313, 7.209729], [3.451771, 0.486826, 7.209729], [4.637742, 4.150444, 5.532041], [1.679284, 0.296837, 5.532041], [3.69131, -1.216331, 5.315414], [8.162935, 4.649302, 5.532041], [5.204477, 0.795695, 5.532041]]}}, {"cell": "Σ5(100) twist boundary with one Cr", "site": "in place of one Ni, 0.0 Å from site 2, 12 neighbours at 2.57–2.58 Å and the next at 3.40, +3.0 µB", "energy_from_the_grain_eV": -0.209, "dft_version": "0.2.0", "k_mesh": [4, 4, 2], "energy_eV": -582056.4685987106, "stress_GPa": [[1.2928, -0.0, -0.0], [-0.0, 1.2928, 0.0], [-0.0, 0.0, -0.3163]], "total_site_moment_bohr_magnetons": 83.43, "start_made_by": "relaxation in the learned potential PET-OMat", "start_angstrom": {"symbols": ["Ni", "Ni", "Ni", "Cr", "Ni", "Ni", "Ni", "Ni", "Ni", "Ni", "Ni", "Ni", "Ni", "Ni", "Ni", "Ni", "Ni", "Ni", "Ni", "Ni", "Ni", "Ni", "Ni", "Ni", "Ni", "Ni", "Ni", "Ni", "Ni", "Ni", "Ni", "Ni", "Ni", "Ni", "Ni", "Ni", "Ni", "Ni", "Ni", "Ni", "Ni", "Ni", "Ni", "Ni", "Ni", "Ni", "Ni", "Ni", "Ni", "Ni", "Ni", "Ni", "Ni", "Ni", "Ni", "Ni", "Ni", "Ni", "Ni", "Ni", "Ni", "Ni", "Ni", "Ni", "Ni", "Ni", "Ni", "Ni", "Ni", "Ni", "Ni", "Ni", "Ni", "Ni", "Ni", "Ni", "Ni", "Ni", "Ni", "Ni", "Ni", "Ni", "Ni", "Ni", "Ni", "Ni", "Ni", "Ni", "Ni", "Ni", "Ni", "Ni", "Ni", "Ni", "Ni", "Ni", "Ni", "Ni", "Ni", "Ni"], "cell": [[7.378801, -2.4596, 0.0], [2.4596, 7.378801, 0.0], [0.0, 0.0, 17.910358]], "positions": [[7.453456, 2.473757, 14.49785], [2.390197, 2.47932, 14.49785], [2.490364, 4.870108, 14.484443], [4.921827, 2.476538, 14.284085], [7.353288, 0.082969, 14.484443], [8.633593, 3.71446, 16.170419], [3.703232, 3.692895, 16.18006], [6.140422, 1.260181, 16.18006], [1.210059, 1.238617, 16.170419], [8.611227, 1.246738, 16.236157], [7.381427, -2.442662, 0.019869], [7.372458, 0.002065, 0.023982], [7.374248, 2.489037, 0.020364], [2.469406, 2.464039, 0.020364], [2.471196, 4.951011, 0.023982], [1.218098, 1.233352, 1.777832], [8.611227, 1.246738, 1.712663], [8.625555, 3.719724, 1.777832], [3.702385, 3.689767, 1.772979], [6.141269, 1.26331, 1.772979], [2.405379, 2.473289, 3.450524], [2.465318, 4.877674, 3.450726], [7.381427, -2.442662, 3.670276], [7.378334, 0.075403, 3.450726], [7.438274, 2.479788, 3.450524], [2.74493, 5.71941, 12.39738], [7.098724, -0.766333, 12.39738], [6.602752, 2.760274, 12.399926], [8.611227, 1.246738, 12.616564], [3.240902, 2.192803, 12.399926], [6.907854, 1.007673, 10.722037], [1.46466, 2.00236, 10.716381], [8.378994, 2.950717, 10.716381], [2.935799, 3.945404, 10.722037], [7.381427, -2.442662, 10.657457], [8.611227, 1.246738, 8.967265], [3.186225, 2.226647, 8.969103], [2.716191, 5.659078, 8.963665], [7.127463, -0.706002, 8.963665], [6.657427, 2.726429, 8.969103], [2.935881, 3.945112, 7.212583], [4.921827, 2.476538, 7.274905], [6.907772, 1.007965, 7.212583], [1.472348, 2.003662, 7.213028], [8.371306, 2.949415, 7.213028], [7.098051, -0.764886, 5.536859], [6.598772, 2.760037, 5.536482], [8.611227, 1.246738, 5.320508], [3.244883, 2.193039, 5.536482], [2.745603, 5.717963, 5.536859], [2.528257, 0.045076, 14.484443], [7.315396, 4.908001, 14.484443], [4.919046, -0.055091, 14.49785], [7.381427, -2.442662, 14.273684], [4.924609, 5.008168, 14.49785], [3.705471, 1.257943, 16.18006], [6.159747, -1.235229, 16.170419], [3.683906, 6.188306, 16.170419], [6.138184, 3.695133, 16.18006], [3.692027, -1.212862, 16.236157], [4.921827, 2.476538, 0.021693], [4.909328, 4.928959, 0.020364], [2.447353, 0.025908, 0.023982], [7.396301, 4.927169, 0.023982], [4.934325, 0.024117, 0.020364], [6.135055, 3.69598, 1.772979], [3.692027, -1.212862, 1.712663], [3.708599, 1.257096, 1.772979], [6.165012, -1.227191, 1.777832], [3.678642, 6.180267, 1.777832], [7.322962, 4.933047, 3.450726], [4.925077, -0.039909, 3.450524], [4.921827, 2.476538, 3.666421], [4.918577, 4.992986, 3.450524], [2.520692, 0.02003, 3.450726], [5.205562, 0.795614, 12.399926], [4.638091, 4.157463, 12.399926], [1.678954, 0.299643, 12.39738], [3.692027, -1.212862, 12.616564], [8.164699, 4.653434, 12.39738], [4.447649, 5.933705, 10.716381], [6.390692, 4.462566, 10.722037], [3.45296, 0.490511, 10.722037], [5.396005, -0.980629, 10.716381], [4.921827, 2.476538, 10.664101], [3.692027, -1.212862, 8.967265], [8.104368, 4.682175, 8.963665], [5.171718, 0.740938, 8.969103], [4.671936, 4.212139, 8.969103], [1.739287, 0.270902, 8.963665], [5.394703, -0.972941, 7.213028], [7.381427, -2.442662, 7.272444], [4.448951, 5.926017, 7.213028], [6.3904, 4.462483, 7.212583], [3.453253, 0.490594, 7.212583], [4.638328, 4.153482, 5.536482], [1.680401, 0.300315, 5.536859], [3.692027, -1.212862, 5.320508], [8.163252, 4.652761, 5.536859], [5.205326, 0.799594, 5.536482]]}, "relaxed_by_dft_angstrom": {"symbols": ["Ni", "Ni", "Ni", "Cr", "Ni", "Ni", "Ni", "Ni", "Ni", "Ni", "Ni", "Ni", "Ni", "Ni", "Ni", "Ni", "Ni", "Ni", "Ni", "Ni", "Ni", "Ni", "Ni", "Ni", "Ni", "Ni", "Ni", "Ni", "Ni", "Ni", "Ni", "Ni", "Ni", "Ni", "Ni", "Ni", "Ni", "Ni", "Ni", "Ni", "Ni", "Ni", "Ni", "Ni", "Ni", "Ni", "Ni", "Ni", "Ni", "Ni", "Ni", "Ni", "Ni", "Ni", "Ni", "Ni", "Ni", "Ni", "Ni", "Ni", "Ni", "Ni", "Ni", "Ni", "Ni", "Ni", "Ni", "Ni", "Ni", "Ni", "Ni", "Ni", "Ni", "Ni", "Ni", "Ni", "Ni", "Ni", "Ni", "Ni", "Ni", "Ni", "Ni", "Ni", "Ni", "Ni", "Ni", "Ni", "Ni", "Ni", "Ni", "Ni", "Ni", "Ni", "Ni", "Ni", "Ni", "Ni", "Ni", "Ni"], "cell": [[7.378801, -2.4596, 0.0], [2.4596, 7.378801, 0.0], [0.0, 0.0, 17.910358]], "positions": [[7.489294, 2.477833, 14.487182], [2.354359, 2.475244, 14.487182], [2.513724, 4.861532, 14.488922], [4.921827, 2.476538, 14.287761], [7.32993, 0.091544, 14.488922], [8.637575, 3.709561, 16.175065], [3.693075, 3.697612, 16.191408], [6.150579, 1.255465, 16.191408], [1.206079, 1.243516, 16.175065], [8.611227, 1.246738, 16.239386], [7.381427, -2.442662, 0.026703], [7.3762, -0.000733, 0.031026], [7.374068, 2.490069, 0.025104], [2.469585, 2.463007, 0.025104], [2.467454, 4.953809, 0.031026], [1.217741, 1.233186, 1.781071], [8.611227, 1.246738, 1.715757], [8.625913, 3.719891, 1.781071], [3.702343, 3.689212, 1.774851], [6.14131, 1.263865, 1.774851], [2.403299, 2.473243, 3.451967], [2.46662, 4.875856, 3.453393], [7.381427, -2.442662, 3.67257], [7.377034, 0.07722, 3.453393], [7.440355, 2.479833, 3.451967], [2.737412, 5.71802, 12.398566], [7.106241, -0.764944, 12.398566], [6.616098, 2.753604, 12.380797], [8.611227, 1.246738, 12.607897], [3.227556, 2.199473, 12.380797], [6.911422, 1.007178, 10.72008], [1.458851, 1.997581, 10.709609], [8.384803, 2.955496, 10.709609], [2.932231, 3.945898, 10.72008], [7.381427, -2.442662, 10.657201], [8.611227, 1.246738, 8.963218], [3.186109, 2.225141, 8.968607], [2.714087, 5.658283, 8.961151], [7.129567, -0.705206, 8.961151], [6.657545, 2.727936, 8.968607], [2.935068, 3.945174, 7.21132], [4.921827, 2.476538, 7.274506], [6.908586, 1.007903, 7.21132], [1.473473, 2.003224, 7.212338], [8.370181, 2.949853, 7.212338], [7.098405, -0.76505, 5.537132], [6.597929, 2.762214, 5.53607], [8.611227, 1.246738, 5.321931], [3.245725, 2.190863, 5.53607], [2.745249, 5.718126, 5.537132], [2.536833, 0.068435, 14.488922], [7.306821, 4.884641, 14.488922], [4.923122, -0.090929, 14.487182], [7.381427, -2.442662, 14.278716], [4.920532, 5.044006, 14.487182], [3.700753, 1.247786, 16.191408], [6.154849, -1.23921, 16.175065], [3.688804, 6.192286, 16.175065], [6.1429, 3.70529, 16.191408], [3.692027, -1.212862, 16.239386], [4.921827, 2.476538, 0.01755], [4.908296, 4.92878, 0.025104], [2.444556, 0.022165, 0.031026], [7.399098, 4.930911, 0.031026], [4.935358, 0.024297, 0.025104], [6.1345, 3.696022, 1.774851], [3.692027, -1.212862, 1.715757], [3.709153, 1.257055, 1.774851], [6.16518, -1.227548, 1.781071], [3.678474, 6.180624, 1.781071], [7.321145, 4.931746, 3.453393], [4.925122, -0.04199, 3.451967], [4.921827, 2.476538, 3.667611], [4.918532, 4.995066, 3.451967], [2.522509, 0.021331, 3.453393], [5.198892, 0.782267, 12.380797], [4.644761, 4.170809, 12.380797], [1.680345, 0.292124, 12.398566], [3.692027, -1.212862, 12.607897], [8.163309, 4.660953, 12.398566], [4.442869, 5.939514, 10.709609], [6.391187, 4.466134, 10.72008], [3.452467, 0.486943, 10.72008], [5.400784, -0.986438, 10.709609], [4.921827, 2.476538, 10.664688], [3.692027, -1.212862, 8.963218], [8.103571, 4.684278, 8.961151], [5.173224, 0.74082, 8.968607], [4.670429, 4.212256, 8.968607], [1.740083, 0.268799, 8.961151], [5.395142, -0.971816, 7.212338], [7.381427, -2.442662, 7.271407], [4.448512, 5.924892, 7.212338], [6.390462, 4.463297, 7.21132], [3.453191, 0.489779, 7.21132], [4.636151, 4.15264, 5.53607], [1.680239, 0.29996, 5.537132], [3.692027, -1.212862, 5.321931], [8.163415, 4.653116, 5.537132], [5.207502, 0.800436, 5.53607]]}}, {"cell": "Σ5(100) twist boundary with one Cr", "site": "in place of one Ni, 0.2 Å from site 1, with like sites only 2.27 Å apart, 11 neighbours at 2.32–2.85 Å and the next at 3.17, +2.7 µB", "energy_from_the_grain_eV": -0.084, "dft_version": "0.2.0", "k_mesh": [4, 4, 2], "energy_eV": -582056.3443240736, "stress_GPa": [[1.3487, 0.0603, -0.2888], [0.0603, 1.2041, -0.2036], [-0.2888, -0.2036, -0.2577]], "total_site_moment_bohr_magnetons": 83.25, "start_made_by": "relaxation in the learned potential PET-OMat", "start_angstrom": {"symbols": ["Ni", "Ni", "Ni", "Ni", "Ni", "Ni", "Ni", "Ni", "Ni", "Ni", "Ni", "Ni", "Ni", "Ni", "Ni", "Ni", "Ni", "Ni", "Ni", "Ni", "Ni", "Ni", "Ni", "Ni", "Ni", "Ni", "Cr", "Ni", "Ni", "Ni", "Ni", "Ni", "Ni", "Ni", "Ni", "Ni", "Ni", "Ni", "Ni", "Ni", "Ni", "Ni", "Ni", "Ni", "Ni", "Ni", "Ni", "Ni", "Ni", "Ni", "Ni", "Ni", "Ni", "Ni", "Ni", "Ni", "Ni", "Ni", "Ni", "Ni", "Ni", "Ni", "Ni", "Ni", "Ni", "Ni", "Ni", "Ni", "Ni", "Ni", "Ni", "Ni", "Ni", "Ni", "Ni", "Ni", "Ni", "Ni", "Ni", "Ni", "Ni", "Ni", "Ni", "Ni", "Ni", "Ni", "Ni", "Ni", "Ni", "Ni", "Ni", "Ni", "Ni", "Ni", "Ni", "Ni", "Ni", "Ni", "Ni", "Ni"], "cell": [[7.378801, -2.4596, 0.0], [2.4596, 7.378801, 0.0], [0.0, 0.0, 17.910358]], "positions": [[7.435531, 2.470164, 14.495316], [2.39668, 2.458388, 14.491206], [2.467058, 4.868099, 14.485214], [4.912854, 2.468896, 14.275303], [7.373135, 0.055514, 14.483313], [8.631507, 3.707103, 16.169446], [3.703627, 3.681342, 16.168255], [6.138966, 1.25879, 16.172343], [1.220435, 1.225009, 16.176169], [8.617443, 1.241972, 16.232742], [7.384241, -2.450659, 0.016127], [7.371408, 0.002428, 0.01501], [7.374575, 2.481467, 0.015102], [2.472477, 2.457455, 0.016115], [2.478923, 4.939259, 0.018673], [1.217676, 1.229594, 1.770673], [8.613834, 1.240729, 1.710197], [8.629459, 3.710795, 1.773006], [3.704933, 3.682644, 1.772616], [6.142543, 1.257244, 1.771167], [2.404747, 2.465665, 3.449669], [2.468681, 4.871979, 3.451487], [7.381405, -2.444825, 3.665468], [7.379737, 0.069728, 3.447435], [7.440252, 2.473944, 3.448669], [2.758504, 5.734505, 12.405042], [7.088303, -0.757404, 12.428306], [6.587676, 2.756968, 12.409906], [8.594915, 1.254527, 12.616952], [3.226566, 2.218435, 12.398103], [6.902802, 1.011707, 10.7321], [1.454815, 2.015752, 10.735157], [8.370105, 2.956843, 10.722504], [2.933261, 3.957392, 10.721391], [7.3841, -2.427921, 10.666806], [8.607648, 1.253634, 8.968358], [3.187952, 2.23369, 8.962663], [2.712863, 5.660705, 8.963966], [7.127544, -0.697657, 8.967073], [6.655332, 2.741112, 8.962932], [2.933304, 3.949789, 7.21134], [4.924966, 2.483896, 7.271302], [6.906767, 1.014153, 7.213656], [1.470057, 2.008788, 7.215015], [8.369882, 2.956862, 7.213645], [7.095973, -0.759449, 5.537788], [6.59818, 2.767533, 5.534181], [8.60928, 1.249662, 5.319474], [3.243021, 2.201128, 5.539102], [2.743233, 5.725203, 5.535774], [2.526474, 0.005901, 14.494817], [7.33222, 4.926667, 14.493674], [4.930225, -0.048732, 14.492026], [7.389088, -2.451543, 14.28271], [4.923672, 4.98456, 14.492092], [3.707847, 1.250138, 16.170539], [6.164682, -1.23683, 16.176263], [3.686826, 6.169023, 16.173377], [6.137509, 3.688261, 16.170385], [3.696154, -1.221438, 16.232959], [4.921736, 2.470439, 0.017352], [4.913532, 4.918332, 0.017816], [2.456733, 0.021056, 0.017342], [7.394142, 4.915284, 0.01604], [4.936617, 0.01986, 0.015252], [6.138111, 3.688841, 1.770911], [3.695342, -1.218886, 1.709262], [3.709841, 1.251058, 1.772518], [6.164395, -1.234974, 1.770726], [3.682459, 6.175309, 1.771744], [7.325129, 4.926746, 3.448504], [4.927191, -0.04622, 3.449562], [4.921774, 2.473223, 3.66571], [4.92228, 4.988463, 3.445708], [2.520548, 0.012771, 3.447644], [5.191723, 0.806565, 12.401783], [4.638906, 4.160996, 12.399452], [1.677152, 0.320602, 12.413813], [3.7114, -1.220274, 12.623697], [8.179268, 4.655093, 12.405682], [4.453428, 5.935034, 10.724743], [6.393323, 4.465517, 10.726318], [3.446953, 0.500823, 10.724625], [5.402423, -0.965465, 10.737259], [4.916988, 2.484097, 10.66093], [3.685275, -1.206028, 8.965053], [8.103473, 4.693491, 8.969556], [5.169406, 0.747942, 8.968222], [4.670912, 4.220383, 8.967376], [1.737348, 0.275739, 8.969064], [5.393321, -0.965276, 7.21527], [7.37969, -2.435766, 7.276642], [4.443348, 5.933572, 7.209682], [6.389582, 4.474428, 7.209633], [3.45036, 0.496359, 7.213266], [4.634995, 4.159682, 5.533787], [1.678403, 0.30921, 5.532695], [3.690539, -1.209878, 5.31927], [8.16345, 4.660904, 5.537218], [5.203324, 0.804188, 5.534525]]}, "relaxed_by_dft_angstrom": {"symbols": ["Ni", "Ni", "Ni", "Ni", "Ni", "Ni", "Ni", "Ni", "Ni", "Ni", "Ni", "Ni", "Ni", "Ni", "Ni", "Ni", "Ni", "Ni", "Ni", "Ni", "Ni", "Ni", "Ni", "Ni", "Ni", "Ni", "Cr", "Ni", "Ni", "Ni", "Ni", "Ni", "Ni", "Ni", "Ni", "Ni", "Ni", "Ni", "Ni", "Ni", "Ni", "Ni", "Ni", "Ni", "Ni", "Ni", "Ni", "Ni", "Ni", "Ni", "Ni", "Ni", "Ni", "Ni", "Ni", "Ni", "Ni", "Ni", "Ni", "Ni", "Ni", "Ni", "Ni", "Ni", "Ni", "Ni", "Ni", "Ni", "Ni", "Ni", "Ni", "Ni", "Ni", "Ni", "Ni", "Ni", "Ni", "Ni", "Ni", "Ni", "Ni", "Ni", "Ni", "Ni", "Ni", "Ni", "Ni", "Ni", "Ni", "Ni", "Ni", "Ni", "Ni", "Ni", "Ni", "Ni", "Ni", "Ni", "Ni", "Ni"], "cell": [[7.378801, -2.4596, 0.0], [2.4596, 7.378801, 0.0], [0.0, 0.0, 17.910358]], "positions": [[7.540422, 2.58535, 14.433369], [2.497616, 2.560131, 14.527168], [2.577883, 4.931749, 14.499327], [4.973982, 2.511828, 14.29266], [7.497771, 0.124455, 14.57055], [8.726226, 3.777333, 16.17665], [3.80839, 3.75295, 16.186398], [6.237962, 1.348797, 16.171572], [1.330504, 1.289782, 16.184503], [8.718086, 1.345647, 16.245696], [7.489378, -2.378712, 0.021068], [7.473238, 0.083991, 0.017748], [7.464858, 2.556736, 0.021764], [2.566323, 2.529436, 0.020994], [2.578226, 5.019714, 0.025047], [1.314898, 1.296493, 1.77474], [8.701266, 1.327061, 1.714696], [8.721867, 3.778183, 1.774909], [3.802749, 3.753337, 1.758116], [6.240883, 1.328207, 1.784303], [2.496826, 2.561476, 3.417808], [2.576149, 4.927212, 3.446255], [7.436553, -2.41592, 3.652092], [7.478814, 0.116795, 3.445293], [7.536483, 2.567145, 3.498242], [2.659629, 5.681431, 12.372921], [6.928992, -0.814598, 12.5247], [6.487498, 2.62086, 12.388085], [8.565621, 1.229277, 12.604894], [3.09505, 2.136601, 12.395179], [6.795411, 0.937276, 10.70843], [1.358893, 1.937801, 10.739642], [8.274349, 2.868223, 10.694168], [2.84425, 3.88806, 10.716619], [7.267727, -2.508411, 10.663269], [8.506167, 1.167216, 8.960897], [3.085773, 2.16693, 8.953446], [2.619016, 5.58517, 8.955297], [7.034344, -0.773733, 8.973183], [6.550862, 2.671879, 8.954709], [2.842678, 3.878103, 7.203495], [4.817008, 2.42538, 7.263602], [6.814891, 0.937958, 7.211048], [1.371902, 1.934191, 7.195556], [8.275395, 2.883852, 7.227024], [6.982872, -0.811782, 5.482811], [6.513273, 2.675474, 5.54254], [8.56568, 1.208173, 5.329358], [3.147561, 2.105811, 5.525173], [2.632998, 5.673822, 5.565213], [2.641987, 0.113134, 14.441304], [7.449122, 5.049129, 14.5198], [5.065943, 0.033463, 14.502906], [7.469843, -2.424197, 14.330305], [5.025269, 5.04482, 14.485237], [3.80411, 1.324658, 16.18024], [6.266295, -1.164882, 16.20519], [3.798147, 6.235776, 16.169074], [6.240442, 3.768448, 16.162265], [3.788401, -1.124212, 16.225946], [5.026748, 2.548471, 0.021794], [5.017408, 4.998324, 0.019914], [2.55157, 0.089698, 0.022747], [7.483216, 4.987129, 0.017613], [5.032513, 0.099522, 0.019445], [6.23445, 3.755982, 1.778285], [3.782931, -1.133683, 1.716668], [3.802984, 1.318633, 1.773505], [6.261384, -1.166726, 1.754107], [3.782737, 6.247077, 1.787033], [7.417647, 5.021366, 3.418961], [5.038069, 0.008109, 3.445162], [4.975356, 2.502273, 3.653612], [5.019923, 5.037375, 3.447629], [2.62021, 0.109469, 3.499258], [5.016872, 0.77548, 12.362631], [4.527578, 4.098819, 12.448323], [1.62021, 0.187586, 12.394021], [3.694824, -1.277043, 12.605093], [8.04723, 4.473817, 12.426715], [4.363024, 5.855553, 10.713822], [6.295644, 4.37753, 10.734604], [3.343855, 0.428444, 10.694863], [5.285186, -1.051348, 10.711707], [4.799542, 2.423325, 10.651911], [3.578094, -1.287448, 8.95493], [8.003212, 4.624266, 8.964529], [5.074901, 0.673959, 8.958734], [4.577658, 4.147955, 8.957994], [1.628975, 0.205639, 8.962536], [5.303946, -1.037942, 7.20775], [7.271582, -2.492904, 7.267594], [4.350965, 5.858767, 7.206206], [6.293461, 4.399231, 7.19231], [3.354621, 0.42303, 7.225626], [4.523713, 4.107071, 5.482707], [1.591492, 0.216732, 5.540822], [3.64854, -1.25045, 5.329769], [8.067873, 4.565404, 5.526041], [5.093795, 0.753055, 5.566291]]}}, {"cell": "Σ5(100) twist boundary with one Cr", "site": "in place of one Ni, 0.0 Å from site 3, with like sites only 2.43 Å apart, 12 neighbours at 2.43–2.56 Å and the next at 3.41, +2.5 µB", "energy_from_the_grain_eV": -0.03, "dft_version": "0.2.0", "k_mesh": [4, 4, 2], "energy_eV": -582056.2909726199, "stress_GPa": [[1.3087, -0.0031, 0.0938], [-0.0031, 1.3905, 0.226], [0.0938, 0.226, -0.199]], "total_site_moment_bohr_magnetons": 82.91, "start_made_by": "relaxation in the learned potential PET-OMat", "start_angstrom": {"symbols": ["Ni", "Ni", "Ni", "Ni", "Ni", "Ni", "Ni", "Ni", "Ni", "Ni", "Ni", "Ni", "Ni", "Ni", "Ni", "Ni", "Ni", "Ni", "Ni", "Ni", "Ni", "Ni", "Ni", "Ni", "Ni", "Ni", "Ni", "Ni", "Ni", "Ni", "Ni", "Ni", "Ni", "Ni", "Ni", "Ni", "Ni", "Ni", "Ni", "Ni", "Ni", "Ni", "Ni", "Ni", "Ni", "Ni", "Ni", "Ni", "Ni", "Ni", "Ni", "Ni", "Ni", "Ni", "Ni", "Ni", "Ni", "Ni", "Ni", "Ni", "Ni", "Ni", "Ni", "Ni", "Ni", "Ni", "Ni", "Ni", "Ni", "Ni", "Ni", "Ni", "Ni", "Ni", "Ni", "Ni", "Ni", "Ni", "Ni", "Ni", "Ni", "Ni", "Cr", "Ni", "Ni", "Ni", "Ni", "Ni", "Ni", "Ni", "Ni", "Ni", "Ni", "Ni", "Ni", "Ni", "Ni", "Ni", "Ni", "Ni"], "cell": [[7.378801, -2.4596, 0.0], [2.4596, 7.378801, 0.0], [0.0, 0.0, 17.910358]], "positions": [[7.421982, 2.450596, 14.499548], [2.382494, 2.441265, 14.48472], [2.449254, 4.858662, 14.488487], [4.910691, 2.471757, 14.276422], [7.361409, 0.05316, 14.495993], [8.610893, 3.693088, 16.17306], [3.68567, 3.667865, 16.166435], [6.123751, 1.241675, 16.171041], [1.199849, 1.212389, 16.174194], [8.598459, 1.221282, 16.231015], [7.365569, -2.464006, 0.016896], [7.353603, -0.013369, 0.016007], [7.358834, 2.467811, 0.01542], [2.458715, 2.442843, 0.014996], [2.459564, 4.922917, 0.016088], [1.203643, 1.2169, 1.769247], [8.600187, 1.22472, 1.709008], [8.613787, 3.698701, 1.77282], [3.68848, 3.670188, 1.773219], [6.125536, 1.243167, 1.768764], [2.390736, 2.449092, 3.456715], [2.452367, 4.862903, 3.449268], [7.373949, -2.449786, 3.664805], [7.365488, 0.059078, 3.444934], [7.424649, 2.455003, 3.43956], [2.764708, 5.73213, 12.413423], [7.117916, -0.75144, 12.395602], [6.61551, 2.79563, 12.408722], [8.608592, 1.257825, 12.620284], [3.260411, 2.235683, 12.396626], [6.916267, 1.036158, 10.726785], [1.48635, 2.016245, 10.719727], [8.387988, 2.970566, 10.729012], [2.942284, 3.964437, 10.723572], [7.405784, -2.432374, 10.665048], [8.624065, 1.268409, 8.968462], [3.201595, 2.238252, 8.976261], [2.728915, 5.677585, 8.969043], [7.144101, -0.686382, 8.970109], [6.674256, 2.748909, 8.969425], [2.946705, 3.971299, 7.20862], [4.937783, 2.493218, 7.275625], [6.927586, 1.028194, 7.207042], [1.486825, 2.021195, 7.218761], [8.386057, 2.970011, 7.209142], [7.112583, -0.749355, 5.542833], [6.612748, 2.781884, 5.527717], [8.619678, 1.257274, 5.316537], [3.257677, 2.217204, 5.542398], [2.761651, 5.737606, 5.524684], [2.497854, -0.00997, 14.501157], [7.308284, 4.902394, 14.486652], [4.908664, -0.061693, 14.490636], [7.360729, -2.456846, 14.288366], [4.9028, 4.976985, 14.494138], [3.692722, 1.237084, 16.165758], [6.144311, -1.250801, 16.170204], [3.663943, 6.15901, 16.173106], [6.119254, 3.674737, 16.171101], [3.6787, -1.236475, 16.231181], [4.905838, 2.455464, 0.014804], [4.894036, 4.90575, 0.01557], [2.440821, 0.008716, 0.015219], [7.376291, 4.903026, 0.016653], [4.91886, 0.005206, 0.01509], [6.121282, 3.676225, 1.769255], [3.680804, -1.233665, 1.710085], [3.69498, 1.238647, 1.773531], [6.147939, -1.248468, 1.774056], [3.667068, 6.162801, 1.768815], [7.307931, 4.907895, 3.455513], [4.91291, -0.057257, 3.453096], [4.913203, 2.467942, 3.664803], [4.904589, 4.978541, 3.445812], [2.506122, -0.003412, 3.442601], [5.223882, 0.819663, 12.415855], [4.661155, 4.177246, 12.391711], [1.700232, 0.32663, 12.406639], [3.699317, -1.196378, 12.610109], [8.184764, 4.678003, 12.400956], [4.476305, 5.953796, 10.728824], [6.416119, 4.489959, 10.721856], [3.471924, 0.519887, 10.753497], [5.404757, -0.941072, 10.72846], [4.932833, 2.497198, 10.663149], [3.707443, -1.184786, 8.975067], [8.123738, 4.705717, 8.970393], [5.181077, 0.761429, 8.975724], [4.685496, 4.232858, 8.96859], [1.761251, 0.286598, 8.97607], [5.408042, -0.953012, 7.21632], [7.391185, -2.426525, 7.270799], [4.461647, 5.94629, 7.214009], [6.406741, 4.476717, 7.211953], [3.466156, 0.508654, 7.209435], [4.653706, 4.168949, 5.543527], [1.693383, 0.32565, 5.532707], [3.695607, -1.203323, 5.322282], [8.175259, 4.678388, 5.537146], [5.219141, 0.813392, 5.531368]]}, "relaxed_by_dft_angstrom": {"symbols": ["Ni", "Ni", "Ni", "Ni", "Ni", "Ni", "Ni", "Ni", "Ni", "Ni", "Ni", "Ni", "Ni", "Ni", "Ni", "Ni", "Ni", "Ni", "Ni", "Ni", "Ni", "Ni", "Ni", "Ni", "Ni", "Ni", "Ni", "Ni", "Ni", "Ni", "Ni", "Ni", "Ni", "Ni", "Ni", "Ni", "Ni", "Ni", "Ni", "Ni", "Ni", "Ni", "Ni", "Ni", "Ni", "Ni", "Ni", "Ni", "Ni", "Ni", "Ni", "Ni", "Ni", "Ni", "Ni", "Ni", "Ni", "Ni", "Ni", "Ni", "Ni", "Ni", "Ni", "Ni", "Ni", "Ni", "Ni", "Ni", "Ni", "Ni", "Ni", "Ni", "Ni", "Ni", "Ni", "Ni", "Ni", "Ni", "Ni", "Ni", "Ni", "Ni", "Cr", "Ni", "Ni", "Ni", "Ni", "Ni", "Ni", "Ni", "Ni", "Ni", "Ni", "Ni", "Ni", "Ni", "Ni", "Ni", "Ni", "Ni"], "cell": [[7.378801, -2.4596, 0.0], [2.4596, 7.378801, 0.0], [0.0, 0.0, 17.910358]], "positions": [[7.419321, 2.442456, 14.503153], [2.374286, 2.425624, 14.495684], [2.449693, 4.84529, 14.489669], [4.90784, 2.468487, 14.283907], [7.357325, 0.048653, 14.504667], [8.610322, 3.687499, 16.174855], [3.682875, 3.661692, 16.170324], [6.122691, 1.238554, 16.176993], [1.194694, 1.205076, 16.181015], [8.596879, 1.216869, 16.235371], [7.363569, -2.46804, 0.018756], [7.350814, -0.017314, 0.018832], [7.357712, 2.465445, 0.017214], [2.456715, 2.439314, 0.016987], [2.457868, 4.919613, 0.018272], [1.202044, 1.213401, 1.768867], [8.598619, 1.221168, 1.708368], [8.612748, 3.695943, 1.772841], [3.686577, 3.666911, 1.774301], [6.123218, 1.240871, 1.768182], [2.387073, 2.445267, 3.457065], [2.451223, 4.860167, 3.448097], [7.37414, -2.452802, 3.660275], [7.363014, 0.055552, 3.440252], [7.424459, 2.450565, 3.436762], [2.757515, 5.729466, 12.416646], [7.11462, -0.741862, 12.400241], [6.622942, 2.817731, 12.412574], [8.603478, 1.257961, 12.62015], [3.261124, 2.269107, 12.41953], [6.906953, 1.048842, 10.72747], [1.471754, 2.031221, 10.725884], [8.387222, 2.977717, 10.725559], [2.937949, 3.954526, 10.721771], [7.425054, -2.430359, 10.664261], [8.621853, 1.2724, 8.964124], [3.197587, 2.26009, 8.953988], [2.728114, 5.677935, 8.962642], [7.147546, -0.681711, 8.963946], [6.676104, 2.758105, 8.964379], [2.946492, 3.980442, 7.197526], [4.940866, 2.497856, 7.270956], [6.934952, 1.031743, 7.194109], [1.487285, 2.026329, 7.212409], [8.385307, 2.973425, 7.204761], [7.112517, -0.748854, 5.536594], [6.612831, 2.787262, 5.521539], [8.618747, 1.258273, 5.31306], [3.261452, 2.219082, 5.539281], [2.764466, 5.737139, 5.519622], [2.499618, -0.020891, 14.511581], [7.309734, 4.890764, 14.488647], [4.907918, -0.06367, 14.497205], [7.359341, -2.463905, 14.298694], [4.900942, 4.9651, 14.505883], [3.691219, 1.230576, 16.170662], [6.14216, -1.256116, 16.172246], [3.66301, 6.152809, 16.17751], [6.118959, 3.669692, 16.176241], [3.678667, -1.245484, 16.235801], [4.903589, 2.451074, 0.017307], [4.892171, 4.900161, 0.018892], [2.439956, 0.004965, 0.016283], [7.37598, 4.899194, 0.019649], [4.917401, 0.00067, 0.016258], [6.120515, 3.673264, 1.770178], [3.679135, -1.236727, 1.709598], [3.692883, 1.23573, 1.773302], [6.145599, -1.251755, 1.774596], [3.665314, 6.160623, 1.76772], [7.305599, 4.904628, 3.455429], [4.910725, -0.059848, 3.452663], [4.912182, 2.465092, 3.661936], [4.903011, 4.97711, 3.441834], [2.504486, -0.006244, 3.440786], [5.251812, 0.841569, 12.443841], [4.664829, 4.189785, 12.39388], [1.673551, 0.336813, 12.438378], [3.7075, -1.206077, 12.636124], [8.194093, 4.69025, 12.39976], [4.446425, 5.935026, 10.727061], [6.417704, 4.516272, 10.722524], [3.479084, 0.51338, 10.750365], [5.443005, -0.951268, 10.724076], [4.951322, 2.522509, 10.663248], [3.712526, -1.195352, 8.956842], [8.127477, 4.710126, 8.967539], [5.200794, 0.771123, 8.954433], [4.686262, 4.236959, 8.964239], [1.746278, 0.287265, 8.948461], [5.410822, -0.951172, 7.212217], [7.386618, -2.425229, 7.259736], [4.463749, 5.947056, 7.20843], [6.408042, 4.474631, 7.201216], [3.467901, 0.512315, 7.210517], [4.653775, 4.170512, 5.537742], [1.696053, 0.328318, 5.530943], [3.697671, -1.201477, 5.320708], [8.18031, 4.677324, 5.532888], [5.220521, 0.814234, 5.527972]]}}], "run_times": ["r²SCAN equation of state in the DFT code (1 atoms): 30 s on 16 vCPUs (AMD EPYC).", "vibrations with the learned potential PET-OMat (108 atoms): 71 s on 16 vCPUs (AMD EPYC).", "search for sites, and vibrations, with the learned potential PET-OMat, 4 runs (88 to 108 atoms): 101 to 236 s each on 16 vCPUs (AMD EPYC).", "r²SCAN relaxation, 6 runs (100 to 108 atoms): 260 to 1,102 s each on 16 vCPUs (AMD EPYC).", "search for the boundary's structure with the learned potential PET-OMat, 3 runs (88 to 100 atoms): 43 to 80 s each on 16 vCPUs (AMD EPYC, Intel Xeon).", "r²SCAN relaxation, 20 runs (88 to 100 atoms): 182 to 5,060 s each on 60 vCPUs (AMD EPYC)."]}